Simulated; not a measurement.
{"series": "XPS shifts: added H atoms in amorphous In–Zn oxide (In:Zn = 2:1)", "what_changes": "the site", "about": "These values are gathered from the members' own records, and the series may have further members that aren't given here. A pair of members is compared in the methods that have both. The methods disagree on it if two put it in opposite orders, each by more than any stated margin, and it's otherwise too close to tell if one is within that margin. Signs are counted likewise. A percentage is null where the mean size is within the margin. Agreement between methods doesn't show that they're right.", "quantities": [{"quantity": "the change from the perfect film in the mean initial-state shift of the O within 4 Å of the defect at charge −1, in eV", "methods_and_checks": ["Plane-wave PAW DFT in VASP 6.6.1, with the potentials In_d, Ga_d_GW, Zn, O and H, at 450 eV, in a periodic amorphous cell of about 72 metal atoms, made self-consistent at the one k-point (¼, ¼, ¼). Each run begins with a rough one in PBEsol, which in a charged cell gives a BRMIX warning, as it starts from neutral atoms. Every run is a single point at a structure that r²SCAN relaxed in our DFT code, in a cell that a learned potential had quenched. A defect's structure is a minimum from a search about one site. It needn't be the lowest there, nor its charge the stable one. The cell has one defect for about 100 O, and a uniform background cancels any charge. Its O are matched to the perfect film's by the least movement, which also names any vacant site, and a distance from the defect is from the nearest of that site and its H. r²SCAN and LAK are meta-GGAs, and HSE06 is a screened hybrid. A shift is a core electron's binding energy, as XPS sees it, less its element's mean in the perfect cell. An initial-state shift has no hole, and is that of the depth of r²SCAN's 1s level, for the metals too. A shift with the hole comes from the cost in total energy of taking an electron from one atom's O 1s, In 3d, Ga 2p or Zn 2p shell and out of the cell, while the valence electrons relax, without spin, and the atoms and the other core electrons are held. That cost less the 1s level's depth is set against its mean over eight O, or two atoms of that metal, drawn at random from the perfect cell, and the difference is added to the initial-state shift. A defect's cell is aligned with the perfect one on the levels of the half of the atoms that lie furthest from the defect. The atoms described are any hydroxyl's O, the nearest metal to any H on metal and, where electrons are trapped, the nearby metal or pair of metals whose spheres gain most s electrons in r²SCAN. Beside an H, those must also match the metals that hold the electrons in our DFT code. If that leaves no O or no metal, the most changed one is added, which is that within 4 Å whose 1s level the defect moves most, up or down. In, Ga and Zn count as bonded to O within 2.65, 2.35 and 2.5 Å, and to H within 2.45, 2.2 and 2.25, and H to O within 1.3. An initial-state shift can have the wrong sign beside a defect: in our first 450 or so defects, r²SCAN's hole added 0.4 to 1.0 eV at a hydroxyl, and took 0.3 to 1.0 eV from a metal with trapped electrons, 0.2 ± 0.1 from a hydride's metal and 0.1 ± 0.2 from an O beside a vacancy. Beside a charged defect that was alone, with no free carriers, the shifts would be roughly 0.2 eV higher for each positive charge and lower for each negative one, which can be 100% of them, and that isn't added. The few drawn atoms leave the zero of the shifts with a hole unsure by about 0.04 eV, or 8% of a shift of 0.5 eV. In five defects' cells, a cutoff of 600 eV or four k-points moved r²SCAN's shifts by at most 0.01 eV, or 2% of their mean size. Between gases, such shifts were within about 5% of those of PySCF with all electrons, though each metal had only two or three gases. No larger cell was tried, and no second code has repeated a film. Against hydroxyls' measured O 1s shifts in eight crystalline hydroxides and oxyhydroxides, r²SCAN's were 14% (0.16 eV) off on average, mostly too small, which passes our bar of 25%. LAK's and HSE06's were 12% off. In amorphous InGaZnO₄, ZnGa₂O₄ and ZnAl₂O₄, seven separations of O 1s from a metal's line, less the same in that metal's own oxide, were 92% (0.23 eV) off in r²SCAN, which misses that bar, though the sources themselves scatter by 0.1 to 0.3 eV. The shifts of metal–metal bonds in GaSe and InSe had the right sign and were 33% too small, but are too few for a test. No shift at a vacancy or a hydride was checked."], "members": [{"member": "cell 1, site 102", "note": "Its form is of a sort that usually isn't the lowest at this charge.", "r²SCAN": -0.07}, {"member": "cell 1, site 108", "note": "Its form is of a sort that usually isn't the lowest at this charge.", "r²SCAN": 0.01}, {"member": "cell 1, site 127", "note": "Its form lies over another that a wider search found at its site. Its form is of a sort that usually isn't the lowest at this charge.", "r²SCAN": -0.13}, {"note": "Its form is of a sort that usually isn't the lowest at this charge.", "r²SCAN": -0.13}, {"member": "cell 1, site 95", "note": "Its form is of a sort that usually isn't the lowest at this charge.", "r²SCAN": -0.01}, {"member": "cell 2, site 128", "note": "Its form is of a sort that usually isn't the lowest at this charge.", "r²SCAN": -0.07}, {"member": "cell 2, site 156", "note": "Its form is of a sort that usually isn't the lowest at this charge.", "r²SCAN": 0.01}, {"member": "cell 2, site 166", "note": "Its form is of a sort that usually isn't the lowest at this charge.", "r²SCAN": 0.02}, {"member": "cell 2, site 93", "note": "Its form is of a sort that usually isn't the lowest at this charge. Its form relaxes to another structure in HSE06."}, {"member": "cell 3, site 109", "note": "Its form leaves a lasting rearrangement of the film. Its form is of a sort that usually isn't the lowest at this charge.", "r²SCAN": 0.15}, {"member": "cell 3, site 115", "note": "Its form is of a sort that usually isn't the lowest at this charge.", "r²SCAN": -0.05}, {"member": "cell 3, site 147", "note": "Its form is of a sort that usually isn't the lowest at this charge."}, {"member": "cell 3, site 156", "note": "Its form is of a sort that usually isn't the lowest at this charge.", "r²SCAN": -0.06}, {"member": "cell 4, site 144", "note": "Its form is of a sort that usually isn't the lowest at this charge.", "r²SCAN": -0.07}, {"member": "cell 4, site 160", "note": "Its form leaves a lasting rearrangement of the film. Its form is of a sort that usually isn't the lowest at this charge.", "r²SCAN": 0.02}, {"member": "cell 4, site 82", "note": "Its form leaves a lasting rearrangement of the film. Its form is of a sort that usually isn't the lowest at this charge.", "r²SCAN": 0.01}, {"member": "cell 4, site 95", "note": "Its form is of a sort that usually isn't the lowest at this charge.", "r²SCAN": -0.08}, {"member": "cell 5, site 141", "note": "Its form is of a sort that usually isn't the lowest at this charge.", "r²SCAN": -0.13}, {"member": "cell 5, site 150", "note": "Its form leaves a lasting rearrangement of the film. Its form is of a sort that usually isn't the lowest at this charge. Its form relaxes to another structure in HSE06.", "r²SCAN": -0.03}, {"member": "cell 5, site 156", "note": "Its form is of a sort that usually isn't the lowest at this charge.", "r²SCAN": -0.05}, {"member": "cell 5, site 96", "note": "Its form leaves a lasting rearrangement of the film. Its form is of a sort that usually isn't the lowest at this charge.", "r²SCAN": 0.0}, {"member": "cell 6, site 112", "note": "Its form is of a sort that usually isn't the lowest at this charge.", "r²SCAN": -0.1}, {"member": "cell 6, site 154", "note": "Its form leaves a lasting rearrangement of the film. Its form is of a sort that usually isn't the lowest at this charge.", "r²SCAN": -0.11}, {"member": "cell 6, site 158", "note": "Its form is of a sort that usually isn't the lowest at this charge.", "r²SCAN": -0.13}, {"member": "cell 6, site 77", "note": "Its form leaves a lasting rearrangement of the film. Its form is of a sort that usually isn't the lowest at this charge.", "r²SCAN": -0.1}, {"member": "cell 7, site 115", "note": "Its form leaves a lasting rearrangement of the film. Its form is of a sort that usually isn't the lowest at this charge.", "r²SCAN": -0.07}, {"member": "cell 7, site 121", "note": "Its form leaves a lasting rearrangement of the film. Its form is of a sort that usually isn't the lowest at this charge.", "r²SCAN": 0.16}, {"member": "cell 7, site 147", "note": "Its form is of a sort that usually isn't the lowest at this charge.", "r²SCAN": -0.04}, {"member": "cell 7, site 78", "note": "Its form is of a sort that usually isn't the lowest at this charge.", "r²SCAN": -0.14}, {"member": "cell 8, site 105", "note": "Its form is of a sort that usually isn't the lowest at this charge."}, {"member": "cell 8, site 113", "note": "Its form is of a sort that usually isn't the lowest at this charge."}, {"member": "cell 8, site 73", "note": "Its form is shallow in r²SCAN, and may ionise in a larger cell. Its form is of a sort that usually isn't the lowest at this charge.", "r²SCAN": -0.1}, {"member": "cell 8, site 97", "note": "Its form leaves a lasting rearrangement of the film. Its form is of a sort that usually isn't the lowest at this charge.", "r²SCAN": -0.05}]}, {"quantity": "the change from the perfect film in the number of the cell's O with an initial-state shift of over +0.8 eV at charge −1", "methods_and_checks": ["Plane-wave PAW DFT in VASP 6.6.1, with the potentials In_d, Ga_d_GW, Zn, O and H, at 450 eV, in a periodic amorphous cell of about 72 metal atoms, made self-consistent at the one k-point (¼, ¼, ¼). Each run begins with a rough one in PBEsol, which in a charged cell gives a BRMIX warning, as it starts from neutral atoms. Every run is a single point at a structure that r²SCAN relaxed in our DFT code, in a cell that a learned potential had quenched. A defect's structure is a minimum from a search about one site. It needn't be the lowest there, nor its charge the stable one. The cell has one defect for about 100 O, and a uniform background cancels any charge. Its O are matched to the perfect film's by the least movement, which also names any vacant site, and a distance from the defect is from the nearest of that site and its H. r²SCAN and LAK are meta-GGAs, and HSE06 is a screened hybrid. A shift is a core electron's binding energy, as XPS sees it, less its element's mean in the perfect cell. An initial-state shift has no hole, and is that of the depth of r²SCAN's 1s level, for the metals too. A shift with the hole comes from the cost in total energy of taking an electron from one atom's O 1s, In 3d, Ga 2p or Zn 2p shell and out of the cell, while the valence electrons relax, without spin, and the atoms and the other core electrons are held. That cost less the 1s level's depth is set against its mean over eight O, or two atoms of that metal, drawn at random from the perfect cell, and the difference is added to the initial-state shift. A defect's cell is aligned with the perfect one on the levels of the half of the atoms that lie furthest from the defect. The atoms described are any hydroxyl's O, the nearest metal to any H on metal and, where electrons are trapped, the nearby metal or pair of metals whose spheres gain most s electrons in r²SCAN. Beside an H, those must also match the metals that hold the electrons in our DFT code. If that leaves no O or no metal, the most changed one is added, which is that within 4 Å whose 1s level the defect moves most, up or down. In, Ga and Zn count as bonded to O within 2.65, 2.35 and 2.5 Å, and to H within 2.45, 2.2 and 2.25, and H to O within 1.3. An initial-state shift can have the wrong sign beside a defect: in our first 450 or so defects, r²SCAN's hole added 0.4 to 1.0 eV at a hydroxyl, and took 0.3 to 1.0 eV from a metal with trapped electrons, 0.2 ± 0.1 from a hydride's metal and 0.1 ± 0.2 from an O beside a vacancy. Beside a charged defect that was alone, with no free carriers, the shifts would be roughly 0.2 eV higher for each positive charge and lower for each negative one, which can be 100% of them, and that isn't added. The few drawn atoms leave the zero of the shifts with a hole unsure by about 0.04 eV, or 8% of a shift of 0.5 eV. In five defects' cells, a cutoff of 600 eV or four k-points moved r²SCAN's shifts by at most 0.01 eV, or 2% of their mean size. Between gases, such shifts were within about 5% of those of PySCF with all electrons, though each metal had only two or three gases. No larger cell was tried, and no second code has repeated a film. Against hydroxyls' measured O 1s shifts in eight crystalline hydroxides and oxyhydroxides, r²SCAN's were 14% (0.16 eV) off on average, mostly too small, which passes our bar of 25%. LAK's and HSE06's were 12% off. In amorphous InGaZnO₄, ZnGa₂O₄ and ZnAl₂O₄, seven separations of O 1s from a metal's line, less the same in that metal's own oxide, were 92% (0.23 eV) off in r²SCAN, which misses that bar, though the sources themselves scatter by 0.1 to 0.3 eV. The shifts of metal–metal bonds in GaSe and InSe had the right sign and were 33% too small, but are too few for a test. No shift at a vacancy or a hydride was checked."], "members": [{"member": "cell 1, site 102", "note": "Its form is of a sort that usually isn't the lowest at this charge.", "r²SCAN": 0.0}, {"member": "cell 1, site 108", "note": "Its form is of a sort that usually isn't the lowest at this charge.", "r²SCAN": 0.0}, {"member": "cell 1, site 127", "note": "Its form lies over another that a wider search found at its site. Its form is of a sort that usually isn't the lowest at this charge.", "r²SCAN": 0.0}, {"note": "Its form is of a sort that usually isn't the lowest at this charge.", "r²SCAN": 0.0}, {"member": "cell 1, site 95", "note": "Its form is of a sort that usually isn't the lowest at this charge.", "r²SCAN": 0.0}, {"member": "cell 2, site 128", "note": "Its form is of a sort that usually isn't the lowest at this charge.", "r²SCAN": 0.0}, {"member": "cell 2, site 156", "note": "Its form is of a sort that usually isn't the lowest at this charge.", "r²SCAN": 1.0}, {"member": "cell 2, site 166", "note": "Its form is of a sort that usually isn't the lowest at this charge.", "r²SCAN": 0.0}, {"member": "cell 2, site 93", "note": "Its form is of a sort that usually isn't the lowest at this charge. Its form relaxes to another structure in HSE06.", "r²SCAN": 0.0}, {"member": "cell 3, site 109", "note": "Its form leaves a lasting rearrangement of the film. Its form is of a sort that usually isn't the lowest at this charge.", "r²SCAN": 0.0}, {"member": "cell 3, site 115", "note": "Its form is of a sort that usually isn't the lowest at this charge.", "r²SCAN": 0.0}, {"member": "cell 3, site 147", "note": "Its form is of a sort that usually isn't the lowest at this charge.", "r²SCAN": 0.0}, {"member": "cell 3, site 156", "note": "Its form is of a sort that usually isn't the lowest at this charge.", "r²SCAN": 2.0}, {"member": "cell 4, site 144", "note": "Its form is of a sort that usually isn't the lowest at this charge.", "r²SCAN": 0.0}, {"member": "cell 4, site 160", "note": "Its form leaves a lasting rearrangement of the film. Its form is of a sort that usually isn't the lowest at this charge.", "r²SCAN": 0.0}, {"member": "cell 4, site 82", "note": "Its form leaves a lasting rearrangement of the film. Its form is of a sort that usually isn't the lowest at this charge.", "r²SCAN": 0.0}, {"member": "cell 4, site 95", "note": "Its form is of a sort that usually isn't the lowest at this charge.", "r²SCAN": 0.0}, {"member": "cell 5, site 141", "note": "Its form is of a sort that usually isn't the lowest at this charge.", "r²SCAN": 0.0}, {"member": "cell 5, site 150", "note": "Its form leaves a lasting rearrangement of the film. Its form is of a sort that usually isn't the lowest at this charge. Its form relaxes to another structure in HSE06.", "r²SCAN": 0.0}, {"member": "cell 5, site 156", "note": "Its form is of a sort that usually isn't the lowest at this charge.", "r²SCAN": 0.0}, {"member": "cell 5, site 96", "note": "Its form leaves a lasting rearrangement of the film. Its form is of a sort that usually isn't the lowest at this charge.", "r²SCAN": 0.0}, {"member": "cell 6, site 112", "note": "Its form is of a sort that usually isn't the lowest at this charge.", "r²SCAN": 0.0}, {"member": "cell 6, site 154", "note": "Its form leaves a lasting rearrangement of the film. Its form is of a sort that usually isn't the lowest at this charge.", "r²SCAN": 0.0}, {"member": "cell 6, site 158", "note": "Its form is of a sort that usually isn't the lowest at this charge.", "r²SCAN": 0.0}, {"member": "cell 6, site 77", "note": "Its form leaves a lasting rearrangement of the film. Its form is of a sort that usually isn't the lowest at this charge.", "r²SCAN": 1.0}, {"member": "cell 7, site 115", "note": "Its form leaves a lasting rearrangement of the film. Its form is of a sort that usually isn't the lowest at this charge.", "r²SCAN": 0.0}, {"member": "cell 7, site 121", "note": "Its form leaves a lasting rearrangement of the film. Its form is of a sort that usually isn't the lowest at this charge.", "r²SCAN": -1.0}, {"member": "cell 7, site 147", "note": "Its form is of a sort that usually isn't the lowest at this charge.", "r²SCAN": 0.0}, {"member": "cell 7, site 78", "note": "Its form is of a sort that usually isn't the lowest at this charge.", "r²SCAN": -1.0}, {"member": "cell 8, site 105", "note": "Its form is of a sort that usually isn't the lowest at this charge.", "r²SCAN": 0.0}, {"member": "cell 8, site 113", "note": "Its form is of a sort that usually isn't the lowest at this charge.", "r²SCAN": -1.0}, {"member": "cell 8, site 73", "note": "Its form is shallow in r²SCAN, and may ionise in a larger cell. Its form is of a sort that usually isn't the lowest at this charge.", "r²SCAN": -1.0}, {"member": "cell 8, site 97", "note": "Its form leaves a lasting rearrangement of the film. Its form is of a sort that usually isn't the lowest at this charge.", "r²SCAN": 1.0}]}, {"quantity": "the change from the perfect film in the mean initial-state shift of the O other than a hydroxyl's within 4 Å of the defect at charge −1 (with two electrons trapped on metals), in eV", "methods_and_checks": ["Plane-wave PAW DFT in VASP 6.6.1, with the potentials In_d, Ga_d_GW, Zn, O and H, at 450 eV, in a periodic amorphous cell of about 72 metal atoms, made self-consistent at the one k-point (¼, ¼, ¼). Each run begins with a rough one in PBEsol, which in a charged cell gives a BRMIX warning, as it starts from neutral atoms. Every run is a single point at a structure that r²SCAN relaxed in our DFT code, in a cell that a learned potential had quenched. A defect's structure is a minimum from a search about one site. It needn't be the lowest there, nor its charge the stable one. The cell has one defect for about 100 O, and a uniform background cancels any charge. Its O are matched to the perfect film's by the least movement, which also names any vacant site, and a distance from the defect is from the nearest of that site and its H. r²SCAN and LAK are meta-GGAs, and HSE06 is a screened hybrid. A shift is a core electron's binding energy, as XPS sees it, less its element's mean in the perfect cell. An initial-state shift has no hole, and is that of the depth of r²SCAN's 1s level, for the metals too. A shift with the hole comes from the cost in total energy of taking an electron from one atom's O 1s, In 3d, Ga 2p or Zn 2p shell and out of the cell, while the valence electrons relax, without spin, and the atoms and the other core electrons are held. That cost less the 1s level's depth is set against its mean over eight O, or two atoms of that metal, drawn at random from the perfect cell, and the difference is added to the initial-state shift. A defect's cell is aligned with the perfect one on the levels of the half of the atoms that lie furthest from the defect. The atoms described are any hydroxyl's O, the nearest metal to any H on metal and, where electrons are trapped, the nearby metal or pair of metals whose spheres gain most s electrons in r²SCAN. Beside an H, those must also match the metals that hold the electrons in our DFT code. If that leaves no O or no metal, the most changed one is added, which is that within 4 Å whose 1s level the defect moves most, up or down. In, Ga and Zn count as bonded to O within 2.65, 2.35 and 2.5 Å, and to H within 2.45, 2.2 and 2.25, and H to O within 1.3. An initial-state shift can have the wrong sign beside a defect: in our first 450 or so defects, r²SCAN's hole added 0.4 to 1.0 eV at a hydroxyl, and took 0.3 to 1.0 eV from a metal with trapped electrons, 0.2 ± 0.1 from a hydride's metal and 0.1 ± 0.2 from an O beside a vacancy. Beside a charged defect that was alone, with no free carriers, the shifts would be roughly 0.2 eV higher for each positive charge and lower for each negative one, which can be 100% of them, and that isn't added. The few drawn atoms leave the zero of the shifts with a hole unsure by about 0.04 eV, or 8% of a shift of 0.5 eV. In five defects' cells, a cutoff of 600 eV or four k-points moved r²SCAN's shifts by at most 0.01 eV, or 2% of their mean size. Between gases, such shifts were within about 5% of those of PySCF with all electrons, though each metal had only two or three gases. No larger cell was tried, and no second code has repeated a film. Against hydroxyls' measured O 1s shifts in eight crystalline hydroxides and oxyhydroxides, r²SCAN's were 14% (0.16 eV) off on average, mostly too small, which passes our bar of 25%. LAK's and HSE06's were 12% off. In amorphous InGaZnO₄, ZnGa₂O₄ and ZnAl₂O₄, seven separations of O 1s from a metal's line, less the same in that metal's own oxide, were 92% (0.23 eV) off in r²SCAN, which misses that bar, though the sources themselves scatter by 0.1 to 0.3 eV. The shifts of metal–metal bonds in GaSe and InSe had the right sign and were 33% too small, but are too few for a test. No shift at a vacancy or a hydride was checked."], "members": [{"member": "cell 1, site 102", "note": "Its form leaves a lasting rearrangement of the film. Its form is of a sort that in HSE06 is almost never as stable as charge +1, except in Ga-rich films with no In.", "r²SCAN": -0.01}, {"member": "cell 1, site 108", "note": "Its form is shallow in r²SCAN, and may ionise in a larger cell. Its form leaves a lasting rearrangement of the film. Its form is of a sort that in HSE06 is almost never as stable as charge +1, except in Ga-rich films with no In.", "r²SCAN": 0.05}, {"member": "cell 1, site 127", "note": "Its form is shallow in r²SCAN, and may ionise in a larger cell. Its form is of a sort that in HSE06 is almost never as stable as charge +1, except in Ga-rich films with no In.", "r²SCAN": -0.07}, {"member": "cell 1, site 95", "note": "Its form is shallow in r²SCAN, and may ionise in a larger cell. Its form leaves a lasting rearrangement of the film. Its form is of a sort that in HSE06 is almost never as stable as charge +1, except in Ga-rich films with no In.", "r²SCAN": -0.18}, {"member": "cell 2, site 128", "note": "Its form is shallow in r²SCAN, and may ionise in a larger cell. Its form leaves a lasting rearrangement of the film. Its form lies over another that a wider search found at its site. Its form is of a sort that in HSE06 is almost never as stable as charge +1, except in Ga-rich films with no In.", "r²SCAN": -0.18}, {"member": "cell 2, site 156", "note": "Its form is shallow in r²SCAN, and may ionise in a larger cell. Its form leaves a lasting rearrangement of the film. Its form is of a sort that in HSE06 is almost never as stable as charge +1, except in Ga-rich films with no In. Its form relaxes to another structure in HSE06.", "r²SCAN": 0.01}, {"member": "cell 2, site 166", "note": "Its form is shallow in r²SCAN, and may ionise in a larger cell. Its form is of a sort that in HSE06 is almost never as stable as charge +1, except in Ga-rich films with no In.", "r²SCAN": -0.13}, {"member": "cell 2, site 93", "note": "Its form is shallow in r²SCAN, and may ionise in a larger cell. Its form leaves a lasting rearrangement of the film. Its form lies over another that a wider search found at its site. Its form is of a sort that in HSE06 is almost never as stable as charge +1, except in Ga-rich films with no In."}, {"member": "cell 3, site 109", "note": "Its form is shallow in r²SCAN, and may ionise in a larger cell. Its form leaves a lasting rearrangement of the film. Its form is of a sort that in HSE06 is almost never as stable as charge +1, except in Ga-rich films with no In.", "r²SCAN": 0.22}, {"member": "cell 3, site 115", "note": "Its form is of a sort that in HSE06 is almost never as stable as charge +1, except in Ga-rich films with no In.", "r²SCAN": 0.11}, {"member": "cell 3, site 147", "note": "Its form is shallow in r²SCAN, and may ionise in a larger cell. Its form lies over another that a wider search found at its site. Its form is of a sort that in HSE06 is almost never as stable as charge +1, except in Ga-rich films with no In.", "r²SCAN": -0.1}, {"member": "cell 3, site 156", "note": "Its form is shallow in r²SCAN, and may ionise in a larger cell. Its form is of a sort that in HSE06 is almost never as stable as charge +1, except in Ga-rich films with no In.", "r²SCAN": 0.02}, {"member": "cell 4, site 144", "note": "Its form is shallow in r²SCAN, and may ionise in a larger cell. Its form is of a sort that in HSE06 is almost never as stable as charge +1, except in Ga-rich films with no In.", "r²SCAN": 0.0}, {"member": "cell 4, site 160", "note": "Its form is shallow in r²SCAN, and may ionise in a larger cell. Its form lies over another that a wider search found at its site. Its form is of a sort that in HSE06 is almost never as stable as charge +1, except in Ga-rich films with no In.", "r²SCAN": -0.21}, {"member": "cell 4, site 82", "note": "Its form is shallow in r²SCAN, and may ionise in a larger cell. Its form is of a sort that in HSE06 is almost never as stable as charge +1, except in Ga-rich films with no In.", "r²SCAN": -0.12}, {"member": "cell 4, site 95", "note": "Its form is shallow in r²SCAN, and may ionise in a larger cell. Its form is of a sort that in HSE06 is almost never as stable as charge +1, except in Ga-rich films with no In.", "r²SCAN": 0.03}, {"member": "cell 5, site 141", "note": "Its form leaves a lasting rearrangement of the film. Its form is of a sort that in HSE06 is almost never as stable as charge +1, except in Ga-rich films with no In.", "r²SCAN": -0.03}, {"member": "cell 5, site 150", "note": "Its form is shallow in r²SCAN, and may ionise in a larger cell. Its form leaves a lasting rearrangement of the film. Its form is of a sort that in HSE06 is almost never as stable as charge +1, except in Ga-rich films with no In.", "r²SCAN": -0.13}, {"member": "cell 5, site 156", "note": "Its form is shallow in r²SCAN, and may ionise in a larger cell. Its form leaves a lasting rearrangement of the film. Its form is of a sort that in HSE06 is almost never as stable as charge +1, except in Ga-rich films with no In. Its form relaxes to another structure in HSE06.", "r²SCAN": 0.13}, {"member": "cell 5, site 96", "note": "Its form is shallow in r²SCAN, and may ionise in a larger cell. Its form lies over another that a wider search found at its site. Its form is of a sort that in HSE06 is almost never as stable as charge +1, except in Ga-rich films with no In. Its form relaxes to another structure in HSE06.", "r²SCAN": -0.1}, {"member": "cell 5, site 96, from a search of the whole cell", "note": "Its form is shallow in r²SCAN, and may ionise in a larger cell. Its form leaves a lasting rearrangement of the film. Its form is of a sort that in HSE06 is almost never as stable as charge +1, except in Ga-rich films with no In.", "r²SCAN": 0.11}, {"member": "cell 6, site 112", "note": "Its form is shallow in r²SCAN, and may ionise in a larger cell. Its form leaves a lasting rearrangement of the film. Its form is of a sort that in HSE06 is almost never as stable as charge +1, except in Ga-rich films with no In.", "r²SCAN": -0.02}, {"member": "cell 6, site 154", "note": "Its form is shallow in r²SCAN, and may ionise in a larger cell. Its form leaves a lasting rearrangement of the film. Its form lies over another that a wider search found at its site. Its form is of a sort that in HSE06 is almost never as stable as charge +1, except in Ga-rich films with no In.", "r²SCAN": 0.07}, {"member": "cell 6, site 158", "note": "Its form is shallow in r²SCAN, and may ionise in a larger cell. Its form is of a sort that in HSE06 is almost never as stable as charge +1, except in Ga-rich films with no In.", "r²SCAN": -0.02}, {"member": "cell 6, site 77", "note": "Its form is shallow in r²SCAN, and may ionise in a larger cell. Its form is of a sort that in HSE06 is almost never as stable as charge +1, except in Ga-rich films with no In.", "r²SCAN": 0.0}, {"member": "cell 7, site 115", "note": "Its form leaves a lasting rearrangement of the film. Its form is of a sort that in HSE06 is almost never as stable as charge +1, except in Ga-rich films with no In.", "r²SCAN": -0.12}, {"member": "cell 7, site 121", "note": "Its form is shallow in r²SCAN, and may ionise in a larger cell. Its form leaves a lasting rearrangement of the film. Its form is of a sort that in HSE06 is almost never as stable as charge +1, except in Ga-rich films with no In. Its form relaxes to another structure in HSE06.", "r²SCAN": 0.17}, {"member": "cell 7, site 78", "note": "Its form is shallow in r²SCAN, and may ionise in a larger cell. Its form is of a sort that in HSE06 is almost never as stable as charge +1, except in Ga-rich films with no In.", "r²SCAN": 0.05}, {"member": "cell 8, site 105", "note": "Its form is shallow in r²SCAN, and may ionise in a larger cell. Its form is of a sort that in HSE06 is almost never as stable as charge +1, except in Ga-rich films with no In.", "r²SCAN": 0.23}, {"member": "cell 8, site 113", "note": "Its form is shallow in r²SCAN, and may ionise in a larger cell. Its form leaves a lasting rearrangement of the film. Its form lies over another that a wider search found at its site. Its form is of a sort that in HSE06 is almost never as stable as charge +1, except in Ga-rich films with no In.", "r²SCAN": -0.08}, {"member": "cell 8, site 113, from a search of the whole cell", "note": "Its form leaves a lasting rearrangement of the film. Its form is of a sort that in HSE06 is almost never as stable as charge +1, except in Ga-rich films with no In.", "r²SCAN": -0.09}, {"member": "cell 8, site 73", "note": "Its form is shallow in r²SCAN, and may ionise in a larger cell. Its form lies over another that a wider search found at its site. Its form is of a sort that in HSE06 is almost never as stable as charge +1, except in Ga-rich films with no In.", "r²SCAN": 0.15}, {"member": "cell 8, site 97", "note": "Its form is shallow in r²SCAN, and may ionise in a larger cell. Its form leaves a lasting rearrangement of the film. Its form is of a sort that in HSE06 is almost never as stable as charge +1, except in Ga-rich films with no In.", "r²SCAN": -0.17}]}, {"quantity": "the change from the perfect film in the number of the cell's O other than a hydroxyl's with an initial-state shift of over +0.8 eV at charge −1 (with two electrons trapped on metals)", "methods_and_checks": ["Plane-wave PAW DFT in VASP 6.6.1, with the potentials In_d, Ga_d_GW, Zn, O and H, at 450 eV, in a periodic amorphous cell of about 72 metal atoms, made self-consistent at the one k-point (¼, ¼, ¼). Each run begins with a rough one in PBEsol, which in a charged cell gives a BRMIX warning, as it starts from neutral atoms. Every run is a single point at a structure that r²SCAN relaxed in our DFT code, in a cell that a learned potential had quenched. A defect's structure is a minimum from a search about one site. It needn't be the lowest there, nor its charge the stable one. The cell has one defect for about 100 O, and a uniform background cancels any charge. Its O are matched to the perfect film's by the least movement, which also names any vacant site, and a distance from the defect is from the nearest of that site and its H. r²SCAN and LAK are meta-GGAs, and HSE06 is a screened hybrid. A shift is a core electron's binding energy, as XPS sees it, less its element's mean in the perfect cell. An initial-state shift has no hole, and is that of the depth of r²SCAN's 1s level, for the metals too. A shift with the hole comes from the cost in total energy of taking an electron from one atom's O 1s, In 3d, Ga 2p or Zn 2p shell and out of the cell, while the valence electrons relax, without spin, and the atoms and the other core electrons are held. That cost less the 1s level's depth is set against its mean over eight O, or two atoms of that metal, drawn at random from the perfect cell, and the difference is added to the initial-state shift. A defect's cell is aligned with the perfect one on the levels of the half of the atoms that lie furthest from the defect. The atoms described are any hydroxyl's O, the nearest metal to any H on metal and, where electrons are trapped, the nearby metal or pair of metals whose spheres gain most s electrons in r²SCAN. Beside an H, those must also match the metals that hold the electrons in our DFT code. If that leaves no O or no metal, the most changed one is added, which is that within 4 Å whose 1s level the defect moves most, up or down. In, Ga and Zn count as bonded to O within 2.65, 2.35 and 2.5 Å, and to H within 2.45, 2.2 and 2.25, and H to O within 1.3. An initial-state shift can have the wrong sign beside a defect: in our first 450 or so defects, r²SCAN's hole added 0.4 to 1.0 eV at a hydroxyl, and took 0.3 to 1.0 eV from a metal with trapped electrons, 0.2 ± 0.1 from a hydride's metal and 0.1 ± 0.2 from an O beside a vacancy. Beside a charged defect that was alone, with no free carriers, the shifts would be roughly 0.2 eV higher for each positive charge and lower for each negative one, which can be 100% of them, and that isn't added. The few drawn atoms leave the zero of the shifts with a hole unsure by about 0.04 eV, or 8% of a shift of 0.5 eV. In five defects' cells, a cutoff of 600 eV or four k-points moved r²SCAN's shifts by at most 0.01 eV, or 2% of their mean size. Between gases, such shifts were within about 5% of those of PySCF with all electrons, though each metal had only two or three gases. No larger cell was tried, and no second code has repeated a film. Against hydroxyls' measured O 1s shifts in eight crystalline hydroxides and oxyhydroxides, r²SCAN's were 14% (0.16 eV) off on average, mostly too small, which passes our bar of 25%. LAK's and HSE06's were 12% off. In amorphous InGaZnO₄, ZnGa₂O₄ and ZnAl₂O₄, seven separations of O 1s from a metal's line, less the same in that metal's own oxide, were 92% (0.23 eV) off in r²SCAN, which misses that bar, though the sources themselves scatter by 0.1 to 0.3 eV. The shifts of metal–metal bonds in GaSe and InSe had the right sign and were 33% too small, but are too few for a test. No shift at a vacancy or a hydride was checked."], "members": [{"member": "cell 1, site 102", "note": "Its form leaves a lasting rearrangement of the film. Its form is of a sort that in HSE06 is almost never as stable as charge +1, except in Ga-rich films with no In.", "r²SCAN": 1.0}, {"member": "cell 1, site 108", "note": "Its form is shallow in r²SCAN, and may ionise in a larger cell. Its form leaves a lasting rearrangement of the film. Its form is of a sort that in HSE06 is almost never as stable as charge +1, except in Ga-rich films with no In.", "r²SCAN": 0.0}, {"member": "cell 1, site 127", "note": "Its form is shallow in r²SCAN, and may ionise in a larger cell. Its form is of a sort that in HSE06 is almost never as stable as charge +1, except in Ga-rich films with no In.", "r²SCAN": 1.0}, {"member": "cell 1, site 95", "note": "Its form is shallow in r²SCAN, and may ionise in a larger cell. Its form leaves a lasting rearrangement of the film. Its form is of a sort that in HSE06 is almost never as stable as charge +1, except in Ga-rich films with no In.", "r²SCAN": 0.0}, {"member": "cell 2, site 128", "note": "Its form is shallow in r²SCAN, and may ionise in a larger cell. Its form leaves a lasting rearrangement of the film. Its form lies over another that a wider search found at its site. Its form is of a sort that in HSE06 is almost never as stable as charge +1, except in Ga-rich films with no In.", "r²SCAN": 0.0}, {"member": "cell 2, site 156", "note": "Its form is shallow in r²SCAN, and may ionise in a larger cell. Its form leaves a lasting rearrangement of the film. Its form is of a sort that in HSE06 is almost never as stable as charge +1, except in Ga-rich films with no In. Its form relaxes to another structure in HSE06.", "r²SCAN": 1.0}, {"member": "cell 2, site 166", "note": "Its form is shallow in r²SCAN, and may ionise in a larger cell. Its form is of a sort that in HSE06 is almost never as stable as charge +1, except in Ga-rich films with no In.", "r²SCAN": 0.0}, {"member": "cell 2, site 93", "note": "Its form is shallow in r²SCAN, and may ionise in a larger cell. Its form leaves a lasting rearrangement of the film. Its form lies over another that a wider search found at its site. Its form is of a sort that in HSE06 is almost never as stable as charge +1, except in Ga-rich films with no In.", "r²SCAN": 1.0}, {"member": "cell 3, site 109", "note": "Its form is shallow in r²SCAN, and may ionise in a larger cell. Its form leaves a lasting rearrangement of the film. Its form is of a sort that in HSE06 is almost never as stable as charge +1, except in Ga-rich films with no In.", "r²SCAN": 0.0}, {"member": "cell 3, site 115", "note": "Its form is of a sort that in HSE06 is almost never as stable as charge +1, except in Ga-rich films with no In.", "r²SCAN": 2.0}, {"member": "cell 3, site 147", "note": "Its form is shallow in r²SCAN, and may ionise in a larger cell. Its form lies over another that a wider search found at its site. Its form is of a sort that in HSE06 is almost never as stable as charge +1, except in Ga-rich films with no In.", "r²SCAN": 1.0}, {"member": "cell 3, site 156", "note": "Its form is shallow in r²SCAN, and may ionise in a larger cell. Its form is of a sort that in HSE06 is almost never as stable as charge +1, except in Ga-rich films with no In.", "r²SCAN": 2.0}, {"member": "cell 4, site 144", "note": "Its form is shallow in r²SCAN, and may ionise in a larger cell. Its form is of a sort that in HSE06 is almost never as stable as charge +1, except in Ga-rich films with no In.", "r²SCAN": 0.0}, {"member": "cell 4, site 160", "note": "Its form is shallow in r²SCAN, and may ionise in a larger cell. Its form lies over another that a wider search found at its site. Its form is of a sort that in HSE06 is almost never as stable as charge +1, except in Ga-rich films with no In.", "r²SCAN": 0.0}, {"member": "cell 4, site 82", "note": "Its form is shallow in r²SCAN, and may ionise in a larger cell. Its form is of a sort that in HSE06 is almost never as stable as charge +1, except in Ga-rich films with no In.", "r²SCAN": 0.0}, {"member": "cell 4, site 95", "note": "Its form is shallow in r²SCAN, and may ionise in a larger cell. Its form is of a sort that in HSE06 is almost never as stable as charge +1, except in Ga-rich films with no In.", "r²SCAN": 0.0}, {"member": "cell 5, site 141", "note": "Its form leaves a lasting rearrangement of the film. Its form is of a sort that in HSE06 is almost never as stable as charge +1, except in Ga-rich films with no In.", "r²SCAN": 0.0}, {"member": "cell 5, site 150", "note": "Its form is shallow in r²SCAN, and may ionise in a larger cell. Its form leaves a lasting rearrangement of the film. Its form is of a sort that in HSE06 is almost never as stable as charge +1, except in Ga-rich films with no In.", "r²SCAN": 0.0}, {"member": "cell 5, site 156", "note": "Its form is shallow in r²SCAN, and may ionise in a larger cell. Its form leaves a lasting rearrangement of the film. Its form is of a sort that in HSE06 is almost never as stable as charge +1, except in Ga-rich films with no In. Its form relaxes to another structure in HSE06.", "r²SCAN": 0.0}, {"member": "cell 5, site 96", "note": "Its form is shallow in r²SCAN, and may ionise in a larger cell. Its form lies over another that a wider search found at its site. Its form is of a sort that in HSE06 is almost never as stable as charge +1, except in Ga-rich films with no In. Its form relaxes to another structure in HSE06.", "r²SCAN": 0.0}, {"member": "cell 5, site 96, from a search of the whole cell", "note": "Its form is shallow in r²SCAN, and may ionise in a larger cell. Its form leaves a lasting rearrangement of the film. Its form is of a sort that in HSE06 is almost never as stable as charge +1, except in Ga-rich films with no In.", "r²SCAN": 0.0}, {"member": "cell 6, site 112", "note": "Its form is shallow in r²SCAN, and may ionise in a larger cell. Its form leaves a lasting rearrangement of the film. Its form is of a sort that in HSE06 is almost never as stable as charge +1, except in Ga-rich films with no In.", "r²SCAN": 0.0}, {"member": "cell 6, site 154", "note": "Its form is shallow in r²SCAN, and may ionise in a larger cell. Its form leaves a lasting rearrangement of the film. Its form lies over another that a wider search found at its site. Its form is of a sort that in HSE06 is almost never as stable as charge +1, except in Ga-rich films with no In.", "r²SCAN": 0.0}, {"member": "cell 6, site 158", "note": "Its form is shallow in r²SCAN, and may ionise in a larger cell. Its form is of a sort that in HSE06 is almost never as stable as charge +1, except in Ga-rich films with no In.", "r²SCAN": 0.0}, {"member": "cell 6, site 77", "note": "Its form is shallow in r²SCAN, and may ionise in a larger cell. Its form is of a sort that in HSE06 is almost never as stable as charge +1, except in Ga-rich films with no In.", "r²SCAN": 0.0}, {"member": "cell 7, site 115", "note": "Its form leaves a lasting rearrangement of the film. Its form is of a sort that in HSE06 is almost never as stable as charge +1, except in Ga-rich films with no In.", "r²SCAN": -1.0}, {"member": "cell 7, site 121", "note": "Its form is shallow in r²SCAN, and may ionise in a larger cell. Its form leaves a lasting rearrangement of the film. Its form is of a sort that in HSE06 is almost never as stable as charge +1, except in Ga-rich films with no In. Its form relaxes to another structure in HSE06.", "r²SCAN": 0.0}, {"member": "cell 7, site 78", "note": "Its form is shallow in r²SCAN, and may ionise in a larger cell. Its form is of a sort that in HSE06 is almost never as stable as charge +1, except in Ga-rich films with no In.", "r²SCAN": 0.0}, {"member": "cell 8, site 105", "note": "Its form is shallow in r²SCAN, and may ionise in a larger cell. Its form is of a sort that in HSE06 is almost never as stable as charge +1, except in Ga-rich films with no In.", "r²SCAN": -1.0}, {"member": "cell 8, site 113", "note": "Its form is shallow in r²SCAN, and may ionise in a larger cell. Its form leaves a lasting rearrangement of the film. Its form lies over another that a wider search found at its site. Its form is of a sort that in HSE06 is almost never as stable as charge +1, except in Ga-rich films with no In.", "r²SCAN": -1.0}, {"member": "cell 8, site 113, from a search of the whole cell", "note": "Its form leaves a lasting rearrangement of the film. Its form is of a sort that in HSE06 is almost never as stable as charge +1, except in Ga-rich films with no In.", "r²SCAN": -1.0}, {"member": "cell 8, site 73", "note": "Its form is shallow in r²SCAN, and may ionise in a larger cell. Its form lies over another that a wider search found at its site. Its form is of a sort that in HSE06 is almost never as stable as charge +1, except in Ga-rich films with no In.", "r²SCAN": -1.0}, {"member": "cell 8, site 97", "note": "Its form is shallow in r²SCAN, and may ionise in a larger cell. Its form leaves a lasting rearrangement of the film. Its form is of a sort that in HSE06 is almost never as stable as charge +1, except in Ga-rich films with no In.", "r²SCAN": 0.0}]}, {"quantity": "the change from the perfect film in the mean initial-state shift of the O other than a hydroxyl's within 4 Å of the defect at charge +1, in eV", "methods_and_checks": ["Plane-wave PAW DFT in VASP 6.6.1, with the potentials In_d, Ga_d_GW, Zn, O and H, at 450 eV, in a periodic amorphous cell of about 72 metal atoms, made self-consistent at the one k-point (¼, ¼, ¼). Each run begins with a rough one in PBEsol, which in a charged cell gives a BRMIX warning, as it starts from neutral atoms. Every run is a single point at a structure that r²SCAN relaxed in our DFT code, in a cell that a learned potential had quenched. A defect's structure is a minimum from a search about one site. It needn't be the lowest there, nor its charge the stable one. The cell has one defect for about 100 O, and a uniform background cancels any charge. Its O are matched to the perfect film's by the least movement, which also names any vacant site, and a distance from the defect is from the nearest of that site and its H. r²SCAN and LAK are meta-GGAs, and HSE06 is a screened hybrid. A shift is a core electron's binding energy, as XPS sees it, less its element's mean in the perfect cell. An initial-state shift has no hole, and is that of the depth of r²SCAN's 1s level, for the metals too. A shift with the hole comes from the cost in total energy of taking an electron from one atom's O 1s, In 3d, Ga 2p or Zn 2p shell and out of the cell, while the valence electrons relax, without spin, and the atoms and the other core electrons are held. That cost less the 1s level's depth is set against its mean over eight O, or two atoms of that metal, drawn at random from the perfect cell, and the difference is added to the initial-state shift. A defect's cell is aligned with the perfect one on the levels of the half of the atoms that lie furthest from the defect. The atoms described are any hydroxyl's O, the nearest metal to any H on metal and, where electrons are trapped, the nearby metal or pair of metals whose spheres gain most s electrons in r²SCAN. Beside an H, those must also match the metals that hold the electrons in our DFT code. If that leaves no O or no metal, the most changed one is added, which is that within 4 Å whose 1s level the defect moves most, up or down. In, Ga and Zn count as bonded to O within 2.65, 2.35 and 2.5 Å, and to H within 2.45, 2.2 and 2.25, and H to O within 1.3. An initial-state shift can have the wrong sign beside a defect: in our first 450 or so defects, r²SCAN's hole added 0.4 to 1.0 eV at a hydroxyl, and took 0.3 to 1.0 eV from a metal with trapped electrons, 0.2 ± 0.1 from a hydride's metal and 0.1 ± 0.2 from an O beside a vacancy. Beside a charged defect that was alone, with no free carriers, the shifts would be roughly 0.2 eV higher for each positive charge and lower for each negative one, which can be 100% of them, and that isn't added. The few drawn atoms leave the zero of the shifts with a hole unsure by about 0.04 eV, or 8% of a shift of 0.5 eV. In five defects' cells, a cutoff of 600 eV or four k-points moved r²SCAN's shifts by at most 0.01 eV, or 2% of their mean size. Between gases, such shifts were within about 5% of those of PySCF with all electrons, though each metal had only two or three gases. No larger cell was tried, and no second code has repeated a film. Against hydroxyls' measured O 1s shifts in eight crystalline hydroxides and oxyhydroxides, r²SCAN's were 14% (0.16 eV) off on average, mostly too small, which passes our bar of 25%. LAK's and HSE06's were 12% off. In amorphous InGaZnO₄, ZnGa₂O₄ and ZnAl₂O₄, seven separations of O 1s from a metal's line, less the same in that metal's own oxide, were 92% (0.23 eV) off in r²SCAN, which misses that bar, though the sources themselves scatter by 0.1 to 0.3 eV. The shifts of metal–metal bonds in GaSe and InSe had the right sign and were 33% too small, but are too few for a test. No shift at a vacancy or a hydride was checked."], "members": [{"member": "cell 1, site 102", "r²SCAN": 0.15}, {"member": "cell 1, site 108", "r²SCAN": 0.13}, {"member": "cell 1, site 127", "note": "Its form leaves a lasting rearrangement of the film.", "r²SCAN": -0.05}, {"member": "cell 1, site 95", "note": "Its form leaves a lasting rearrangement of the film.", "r²SCAN": 0.12}, {"member": "cell 2, site 128", "r²SCAN": 0.03}, {"member": "cell 2, site 156", "note": "Its form leaves a lasting rearrangement of the film.", "r²SCAN": 0.0}, {"member": "cell 2, site 166", "note": "Its form lies over another that a wider search found at its site.", "r²SCAN": -0.06}, {"member": "cell 2, site 166, from a later search", "note": "Its form leaves a lasting rearrangement of the film.", "r²SCAN": -0.07}, {"member": "cell 2, site 93", "r²SCAN": 0.09}, {"member": "cell 3, site 109", "r²SCAN": 0.14}, {"member": "cell 3, site 115", "note": "Its form leaves a lasting rearrangement of the film.", "r²SCAN": -0.01}, {"member": "cell 3, site 147", "note": "Its form leaves a lasting rearrangement of the film.", "r²SCAN": -0.1}, {"member": "cell 3, site 156", "r²SCAN": 0.11}, {"member": "cell 4, site 144", "r²SCAN": 0.03}, {"member": "cell 4, site 160", "r²SCAN": 0.06}, {"member": "cell 4, site 82", "r²SCAN": 0.07}, {"member": "cell 4, site 95", "r²SCAN": 0.1}, {"member": "cell 5, site 141", "note": "Its form relaxes to another structure in HSE06.", "r²SCAN": 0.06}, {"member": "cell 5, site 150", "note": "Its form leaves a lasting rearrangement of the film. Its form lies over another that a wider search found at its site.", "r²SCAN": 0.04}, {"member": "cell 5, site 156", "note": "Its form relaxes to another structure in HSE06.", "r²SCAN": 0.07}, {"member": "cell 5, site 96", "r²SCAN": 0.1}, {"member": "cell 6, site 112", "note": "Its form leaves a lasting rearrangement of the film.", "r²SCAN": -0.03}, {"member": "cell 6, site 154", "note": "Its form leaves a lasting rearrangement of the film.", "r²SCAN": 0.01}, {"member": "cell 6, site 158", "r²SCAN": 0.08}, {"member": "cell 6, site 77", "r²SCAN": 0.12}, {"member": "cell 7, site 115", "note": "Its form leaves a lasting rearrangement of the film. Its form lies over another that a wider search found at its site.", "r²SCAN": 0.01}, {"member": "cell 7, site 121", "r²SCAN": 0.07}, {"member": "cell 7, site 147", "r²SCAN": 0.16}, {"member": "cell 7, site 78", "r²SCAN": 0.14}, {"member": "cell 8, site 105", "r²SCAN": 0.15}, {"member": "cell 8, site 113", "r²SCAN": 0.08}, {"member": "cell 8, site 97", "note": "Its form lies over another that a wider search found at its site.", "r²SCAN": 0.08}]}, {"quantity": "the change from the perfect film in the number of the cell's O other than a hydroxyl's with an initial-state shift of over +0.8 eV at charge +1", "methods_and_checks": ["Plane-wave PAW DFT in VASP 6.6.1, with the potentials In_d, Ga_d_GW, Zn, O and H, at 450 eV, in a periodic amorphous cell of about 72 metal atoms, made self-consistent at the one k-point (¼, ¼, ¼). Each run begins with a rough one in PBEsol, which in a charged cell gives a BRMIX warning, as it starts from neutral atoms. Every run is a single point at a structure that r²SCAN relaxed in our DFT code, in a cell that a learned potential had quenched. A defect's structure is a minimum from a search about one site. It needn't be the lowest there, nor its charge the stable one. The cell has one defect for about 100 O, and a uniform background cancels any charge. Its O are matched to the perfect film's by the least movement, which also names any vacant site, and a distance from the defect is from the nearest of that site and its H. r²SCAN and LAK are meta-GGAs, and HSE06 is a screened hybrid. A shift is a core electron's binding energy, as XPS sees it, less its element's mean in the perfect cell. An initial-state shift has no hole, and is that of the depth of r²SCAN's 1s level, for the metals too. A shift with the hole comes from the cost in total energy of taking an electron from one atom's O 1s, In 3d, Ga 2p or Zn 2p shell and out of the cell, while the valence electrons relax, without spin, and the atoms and the other core electrons are held. That cost less the 1s level's depth is set against its mean over eight O, or two atoms of that metal, drawn at random from the perfect cell, and the difference is added to the initial-state shift. A defect's cell is aligned with the perfect one on the levels of the half of the atoms that lie furthest from the defect. The atoms described are any hydroxyl's O, the nearest metal to any H on metal and, where electrons are trapped, the nearby metal or pair of metals whose spheres gain most s electrons in r²SCAN. Beside an H, those must also match the metals that hold the electrons in our DFT code. If that leaves no O or no metal, the most changed one is added, which is that within 4 Å whose 1s level the defect moves most, up or down. In, Ga and Zn count as bonded to O within 2.65, 2.35 and 2.5 Å, and to H within 2.45, 2.2 and 2.25, and H to O within 1.3. An initial-state shift can have the wrong sign beside a defect: in our first 450 or so defects, r²SCAN's hole added 0.4 to 1.0 eV at a hydroxyl, and took 0.3 to 1.0 eV from a metal with trapped electrons, 0.2 ± 0.1 from a hydride's metal and 0.1 ± 0.2 from an O beside a vacancy. Beside a charged defect that was alone, with no free carriers, the shifts would be roughly 0.2 eV higher for each positive charge and lower for each negative one, which can be 100% of them, and that isn't added. The few drawn atoms leave the zero of the shifts with a hole unsure by about 0.04 eV, or 8% of a shift of 0.5 eV. In five defects' cells, a cutoff of 600 eV or four k-points moved r²SCAN's shifts by at most 0.01 eV, or 2% of their mean size. Between gases, such shifts were within about 5% of those of PySCF with all electrons, though each metal had only two or three gases. No larger cell was tried, and no second code has repeated a film. Against hydroxyls' measured O 1s shifts in eight crystalline hydroxides and oxyhydroxides, r²SCAN's were 14% (0.16 eV) off on average, mostly too small, which passes our bar of 25%. LAK's and HSE06's were 12% off. In amorphous InGaZnO₄, ZnGa₂O₄ and ZnAl₂O₄, seven separations of O 1s from a metal's line, less the same in that metal's own oxide, were 92% (0.23 eV) off in r²SCAN, which misses that bar, though the sources themselves scatter by 0.1 to 0.3 eV. The shifts of metal–metal bonds in GaSe and InSe had the right sign and were 33% too small, but are too few for a test. No shift at a vacancy or a hydride was checked."], "members": [{"member": "cell 1, site 102", "r²SCAN": 1.0}, {"member": "cell 1, site 108", "r²SCAN": 2.0}, {"member": "cell 1, site 127", "note": "Its form leaves a lasting rearrangement of the film.", "r²SCAN": 0.0}, {"member": "cell 1, site 95", "note": "Its form leaves a lasting rearrangement of the film.", "r²SCAN": 2.0}, {"member": "cell 2, site 128", "r²SCAN": 0.0}, {"member": "cell 2, site 156", "note": "Its form leaves a lasting rearrangement of the film.", "r²SCAN": 0.0}, {"member": "cell 2, site 166", "note": "Its form lies over another that a wider search found at its site.", "r²SCAN": 1.0}, {"member": "cell 2, site 166, from a later search", "note": "Its form leaves a lasting rearrangement of the film.", "r²SCAN": 0.0}, {"member": "cell 2, site 93", "r²SCAN": 1.0}, {"member": "cell 3, site 109", "r²SCAN": 0.0}, {"member": "cell 3, site 115", "note": "Its form leaves a lasting rearrangement of the film.", "r²SCAN": 0.0}, {"member": "cell 3, site 147", "note": "Its form leaves a lasting rearrangement of the film.", "r²SCAN": 0.0}, {"member": "cell 3, site 156", "r²SCAN": 1.0}, {"member": "cell 4, site 144", "r²SCAN": 0.0}, {"member": "cell 4, site 160", "r²SCAN": 0.0}, {"member": "cell 4, site 82", "r²SCAN": 0.0}, {"member": "cell 4, site 95", "r²SCAN": 0.0}, {"member": "cell 5, site 141", "note": "Its form relaxes to another structure in HSE06.", "r²SCAN": 0.0}, {"member": "cell 5, site 150", "note": "Its form leaves a lasting rearrangement of the film. Its form lies over another that a wider search found at its site.", "r²SCAN": 0.0}, {"member": "cell 5, site 156", "note": "Its form relaxes to another structure in HSE06.", "r²SCAN": 0.0}, {"member": "cell 5, site 96", "r²SCAN": 0.0}, {"member": "cell 6, site 112", "note": "Its form leaves a lasting rearrangement of the film.", "r²SCAN": 0.0}, {"member": "cell 6, site 154", "note": "Its form leaves a lasting rearrangement of the film.", "r²SCAN": 0.0}, {"member": "cell 6, site 158", "r²SCAN": 1.0}, {"member": "cell 6, site 77", "r²SCAN": 1.0}, {"member": "cell 7, site 115", "note": "Its form leaves a lasting rearrangement of the film. Its form lies over another that a wider search found at its site.", "r²SCAN": 0.0}, {"member": "cell 7, site 121", "r²SCAN": 0.0}, {"member": "cell 7, site 147", "r²SCAN": 0.0}, {"member": "cell 7, site 78", "r²SCAN": 0.0}, {"member": "cell 8, site 105", "r²SCAN": -1.0}, {"member": "cell 8, site 113", "r²SCAN": 0.0}, {"member": "cell 8, site 97", "note": "Its form lies over another that a wider search found at its site.", "r²SCAN": 0.0}]}, {"quantity": "the In 3d shift of the nearest metal to an H on metal at charge −1, with the hole, in eV", "methods_and_checks": ["Plane-wave PAW DFT in VASP 6.6.1, with the potentials In_d, Ga_d_GW, Zn, O and H, at 450 eV, in a periodic amorphous cell of about 72 metal atoms, made self-consistent at the one k-point (¼, ¼, ¼). Each run begins with a rough one in PBEsol, which in a charged cell gives a BRMIX warning, as it starts from neutral atoms. Every run is a single point at a structure that r²SCAN relaxed in our DFT code, in a cell that a learned potential had quenched. A defect's structure is a minimum from a search about one site. It needn't be the lowest there, nor its charge the stable one. The cell has one defect for about 100 O, and a uniform background cancels any charge. Its O are matched to the perfect film's by the least movement, which also names any vacant site, and a distance from the defect is from the nearest of that site and its H. r²SCAN and LAK are meta-GGAs, and HSE06 is a screened hybrid. A shift is a core electron's binding energy, as XPS sees it, less its element's mean in the perfect cell. An initial-state shift has no hole, and is that of the depth of r²SCAN's 1s level, for the metals too. A shift with the hole comes from the cost in total energy of taking an electron from one atom's O 1s, In 3d, Ga 2p or Zn 2p shell and out of the cell, while the valence electrons relax, without spin, and the atoms and the other core electrons are held. That cost less the 1s level's depth is set against its mean over eight O, or two atoms of that metal, drawn at random from the perfect cell, and the difference is added to the initial-state shift. A defect's cell is aligned with the perfect one on the levels of the half of the atoms that lie furthest from the defect. The atoms described are any hydroxyl's O, the nearest metal to any H on metal and, where electrons are trapped, the nearby metal or pair of metals whose spheres gain most s electrons in r²SCAN. Beside an H, those must also match the metals that hold the electrons in our DFT code. If that leaves no O or no metal, the most changed one is added, which is that within 4 Å whose 1s level the defect moves most, up or down. In, Ga and Zn count as bonded to O within 2.65, 2.35 and 2.5 Å, and to H within 2.45, 2.2 and 2.25, and H to O within 1.3. An initial-state shift can have the wrong sign beside a defect: in our first 450 or so defects, r²SCAN's hole added 0.4 to 1.0 eV at a hydroxyl, and took 0.3 to 1.0 eV from a metal with trapped electrons, 0.2 ± 0.1 from a hydride's metal and 0.1 ± 0.2 from an O beside a vacancy. Beside a charged defect that was alone, with no free carriers, the shifts would be roughly 0.2 eV higher for each positive charge and lower for each negative one, which can be 100% of them, and that isn't added. The few drawn atoms leave the zero of the shifts with a hole unsure by about 0.04 eV, or 8% of a shift of 0.5 eV. In five defects' cells, a cutoff of 600 eV or four k-points moved r²SCAN's shifts by at most 0.01 eV, or 2% of their mean size. Between gases, such shifts were within about 5% of those of PySCF with all electrons, though each metal had only two or three gases. No larger cell was tried, and no second code has repeated a film. Against hydroxyls' measured O 1s shifts in eight crystalline hydroxides and oxyhydroxides, r²SCAN's were 14% (0.16 eV) off on average, mostly too small, which passes our bar of 25%. LAK's and HSE06's were 12% off. In amorphous InGaZnO₄, ZnGa₂O₄ and ZnAl₂O₄, seven separations of O 1s from a metal's line, less the same in that metal's own oxide, were 92% (0.23 eV) off in r²SCAN, which misses that bar, though the sources themselves scatter by 0.1 to 0.3 eV. The shifts of metal–metal bonds in GaSe and InSe had the right sign and were 33% too small, but are too few for a test. No shift at a vacancy or a hydride was checked."], "members": [{"member": "cell 1, site 102, In 16 (5 O and 1 H)", "note": "Its form is of a sort that usually isn't the lowest at this charge.", "r²SCAN": 0.01, "LAK": 0.0, "HSE06": 0.03}, {"member": "cell 1, site 95, In 38 (4 O and 1 H)", "note": "Its form is of a sort that usually isn't the lowest at this charge.", "r²SCAN": 0.23, "LAK": 0.21, "HSE06": 0.28}, {"member": "cell 2, site 128, In 22 (4 O and 1 H)", "note": "Its form is of a sort that usually isn't the lowest at this charge.", "r²SCAN": -0.17, "HSE06": -0.18}, {"member": "cell 2, site 93, In 30 (5 O and 1 H)", "note": "Its form is of a sort that usually isn't the lowest at this charge. Its form relaxes to another structure in HSE06.", "r²SCAN": -0.13, "LAK": -0.15, "HSE06": -0.15}, {"member": "cell 3, site 109, In 8 (5 O and 1 H)", "note": "Its form leaves a lasting rearrangement of the film. Its form is of a sort that usually isn't the lowest at this charge.", "r²SCAN": 0.07, "LAK": 0.1, "HSE06": 0.1}, {"member": "cell 3, site 147, In 22 (5 O and 1 H)", "note": "Its form is of a sort that usually isn't the lowest at this charge.", "r²SCAN": -0.11, "LAK": -0.11, "HSE06": -0.1}, {"member": "cell 4, site 144, In 16 (5 O and 1 H)", "note": "Its form is of a sort that usually isn't the lowest at this charge.", "r²SCAN": -0.29, "LAK": -0.3, "HSE06": -0.29}, {"member": "cell 4, site 160, In 6 (5 O and 1 H)", "note": "Its form leaves a lasting rearrangement of the film. Its form is of a sort that usually isn't the lowest at this charge.", "r²SCAN": -0.08, "LAK": -0.09, "HSE06": -0.05}, {"member": "cell 4, site 82, In 31 (5 O and 1 H)", "note": "Its form leaves a lasting rearrangement of the film. Its form is of a sort that usually isn't the lowest at this charge.", "r²SCAN": -0.26, "LAK": -0.26, "HSE06": -0.26}, {"member": "cell 4, site 95, In 10 (5 O and 1 H)", "note": "Its form is of a sort that usually isn't the lowest at this charge.", "r²SCAN": 0.06, "LAK": 0.06, "HSE06": 0.09}, {"member": "cell 5, site 150, In 46 (5 O and 1 H)", "note": "Its form leaves a lasting rearrangement of the film. Its form is of a sort that usually isn't the lowest at this charge. Its form relaxes to another structure in HSE06.", "r²SCAN": 0.01, "LAK": -0.01, "HSE06": -0.03}, {"note": "Its form is of a sort that usually isn't the lowest at this charge.", "r²SCAN": 0.2, "LAK": 0.21, "HSE06": 0.16}, {"member": "cell 5, site 96, In 14 (5 O and 1 H)", "note": "Its form leaves a lasting rearrangement of the film. Its form is of a sort that usually isn't the lowest at this charge.", "r²SCAN": -0.04, "LAK": -0.07, "HSE06": -0.09}, {"note": "Its form leaves a lasting rearrangement of the film. Its form is of a sort that usually isn't the lowest at this charge.", "r²SCAN": -0.27, "LAK": -0.3, "HSE06": -0.29}, {"member": "cell 7, site 147, In 6 (5 O and 1 H)", "note": "Its form is of a sort that usually isn't the lowest at this charge.", "r²SCAN": -0.14, "LAK": -0.14, "HSE06": -0.15}, {"member": "cell 7, site 78, In 29 (4 O and 1 H)", "note": "Its form is of a sort that usually isn't the lowest at this charge.", "r²SCAN": -0.06, "LAK": -0.08, "HSE06": -0.05}, {"note": "Its form is of a sort that usually isn't the lowest at this charge."}]}, {"quantity": "the In 3d shift of a metal with a share of the trapped electrons at charge −1 (with two electrons trapped on metals), with the hole, in eV", "methods_and_checks": ["Plane-wave PAW DFT in VASP 6.6.1, with the potentials In_d, Ga_d_GW, Zn, O and H, at 450 eV, in a periodic amorphous cell of about 72 metal atoms, made self-consistent at the one k-point (¼, ¼, ¼). Each run begins with a rough one in PBEsol, which in a charged cell gives a BRMIX warning, as it starts from neutral atoms. Every run is a single point at a structure that r²SCAN relaxed in our DFT code, in a cell that a learned potential had quenched. A defect's structure is a minimum from a search about one site. It needn't be the lowest there, nor its charge the stable one. The cell has one defect for about 100 O, and a uniform background cancels any charge. Its O are matched to the perfect film's by the least movement, which also names any vacant site, and a distance from the defect is from the nearest of that site and its H. r²SCAN and LAK are meta-GGAs, and HSE06 is a screened hybrid. A shift is a core electron's binding energy, as XPS sees it, less its element's mean in the perfect cell. An initial-state shift has no hole, and is that of the depth of r²SCAN's 1s level, for the metals too. A shift with the hole comes from the cost in total energy of taking an electron from one atom's O 1s, In 3d, Ga 2p or Zn 2p shell and out of the cell, while the valence electrons relax, without spin, and the atoms and the other core electrons are held. That cost less the 1s level's depth is set against its mean over eight O, or two atoms of that metal, drawn at random from the perfect cell, and the difference is added to the initial-state shift. A defect's cell is aligned with the perfect one on the levels of the half of the atoms that lie furthest from the defect. The atoms described are any hydroxyl's O, the nearest metal to any H on metal and, where electrons are trapped, the nearby metal or pair of metals whose spheres gain most s electrons in r²SCAN. Beside an H, those must also match the metals that hold the electrons in our DFT code. If that leaves no O or no metal, the most changed one is added, which is that within 4 Å whose 1s level the defect moves most, up or down. In, Ga and Zn count as bonded to O within 2.65, 2.35 and 2.5 Å, and to H within 2.45, 2.2 and 2.25, and H to O within 1.3. An initial-state shift can have the wrong sign beside a defect: in our first 450 or so defects, r²SCAN's hole added 0.4 to 1.0 eV at a hydroxyl, and took 0.3 to 1.0 eV from a metal with trapped electrons, 0.2 ± 0.1 from a hydride's metal and 0.1 ± 0.2 from an O beside a vacancy. Beside a charged defect that was alone, with no free carriers, the shifts would be roughly 0.2 eV higher for each positive charge and lower for each negative one, which can be 100% of them, and that isn't added. The few drawn atoms leave the zero of the shifts with a hole unsure by about 0.04 eV, or 8% of a shift of 0.5 eV. In five defects' cells, a cutoff of 600 eV or four k-points moved r²SCAN's shifts by at most 0.01 eV, or 2% of their mean size. Between gases, such shifts were within about 5% of those of PySCF with all electrons, though each metal had only two or three gases. No larger cell was tried, and no second code has repeated a film. Against hydroxyls' measured O 1s shifts in eight crystalline hydroxides and oxyhydroxides, r²SCAN's were 14% (0.16 eV) off on average, mostly too small, which passes our bar of 25%. LAK's and HSE06's were 12% off. In amorphous InGaZnO₄, ZnGa₂O₄ and ZnAl₂O₄, seven separations of O 1s from a metal's line, less the same in that metal's own oxide, were 92% (0.23 eV) off in r²SCAN, which misses that bar, though the sources themselves scatter by 0.1 to 0.3 eV. The shifts of metal–metal bonds in GaSe and InSe had the right sign and were 33% too small, but are too few for a test. No shift at a vacancy or a hydride was checked."], "members": [{"member": "cell 1, site 102, In 28 (4 O)", "note": "Its form leaves a lasting rearrangement of the film. Its form is of a sort that in HSE06 is almost never as stable as charge +1, except in Ga-rich films with no In.", "r²SCAN": -0.4, "LAK": -0.46, "HSE06": -0.43}, {"member": "cell 1, site 102, In 8 (4 O)", "note": "Its form leaves a lasting rearrangement of the film. Its form is of a sort that in HSE06 is almost never as stable as charge +1, except in Ga-rich films with no In.", "HSE06": -0.5}, {"member": "cell 1, site 108, In 30 (5 O)", "note": "Its form is shallow in r²SCAN, and may ionise in a larger cell. Its form leaves a lasting rearrangement of the film. Its form is of a sort that in HSE06 is almost never as stable as charge +1, except in Ga-rich films with no In.", "LAK": -0.76, "HSE06": -0.86}, {"note": "Its form is shallow in r²SCAN, and may ionise in a larger cell. Its form is of a sort that in HSE06 is almost never as stable as charge +1, except in Ga-rich films with no In."}, {"note": "Its form is shallow in r²SCAN, and may ionise in a larger cell. Its form is of a sort that in HSE06 is almost never as stable as charge +1, except in Ga-rich films with no In.", "r²SCAN": -0.5}, {"member": "cell 1, site 95, In 38 (4 O)", "note": "Its form is shallow in r²SCAN, and may ionise in a larger cell. Its form leaves a lasting rearrangement of the film. Its form is of a sort that in HSE06 is almost never as stable as charge +1, except in Ga-rich films with no In.", "r²SCAN": -0.27, "LAK": -0.3, "HSE06": -0.32}, {"member": "cell 2, site 128, In 41 (3 O)", "note": "Its form is shallow in r²SCAN, and may ionise in a larger cell. Its form leaves a lasting rearrangement of the film. Its form lies over another that a wider search found at its site. Its form is of a sort that in HSE06 is almost never as stable as charge +1, except in Ga-rich films with no In.", "r²SCAN": -0.14, "LAK": -0.16, "HSE06": -0.14}, {"note": "Its form is shallow in r²SCAN, and may ionise in a larger cell. Its form leaves a lasting rearrangement of the film. Its form is of a sort that in HSE06 is almost never as stable as charge +1, except in Ga-rich films with no In. Its form relaxes to another structure in HSE06.", "r²SCAN": -0.11, "LAK": -0.15, "HSE06": -0.13}, {"note": "Its form is shallow in r²SCAN, and may ionise in a larger cell. Its form leaves a lasting rearrangement of the film. Its form is of a sort that in HSE06 is almost never as stable as charge +1, except in Ga-rich films with no In. Its form relaxes to another structure in HSE06.", "r²SCAN": -0.01, "LAK": -0.06, "HSE06": -0.04}, {"member": "cell 2, site 166, In 19 (4 O)", "note": "Its form is shallow in r²SCAN, and may ionise in a larger cell. Its form is of a sort that in HSE06 is almost never as stable as charge +1, except in Ga-rich films with no In.", "r²SCAN": -0.24, "LAK": -0.25, "HSE06": -0.26}, {"member": "cell 2, site 166, In 8 (5 O)", "note": "Its form is shallow in r²SCAN, and may ionise in a larger cell. Its form is of a sort that in HSE06 is almost never as stable as charge +1, except in Ga-rich films with no In.", "r²SCAN": -0.27, "LAK": -0.3, "HSE06": -0.31}, {"member": "cell 2, site 93, In 39 (5 O)", "note": "Its form is shallow in r²SCAN, and may ionise in a larger cell. Its form leaves a lasting rearrangement of the film. Its form lies over another that a wider search found at its site. Its form is of a sort that in HSE06 is almost never as stable as charge +1, except in Ga-rich films with no In.", "r²SCAN": -0.32, "LAK": -0.36, "HSE06": -0.4}, {"member": "cell 2, site 93, In 47 (4 O)", "note": "Its form is shallow in r²SCAN, and may ionise in a larger cell. Its form leaves a lasting rearrangement of the film. Its form lies over another that a wider search found at its site. Its form is of a sort that in HSE06 is almost never as stable as charge +1, except in Ga-rich films with no In.", "r²SCAN": -0.65, "LAK": -0.7, "HSE06": -0.78}, {"member": "cell 3, site 109, In 24 (4 O)", "note": "Its form is shallow in r²SCAN, and may ionise in a larger cell. Its form leaves a lasting rearrangement of the film. Its form is of a sort that in HSE06 is almost never as stable as charge +1, except in Ga-rich films with no In.", "r²SCAN": -0.36, "LAK": -0.39, "HSE06": -0.42}, {"member": "cell 3, site 109, In 8 (5 O)", "note": "Its form is shallow in r²SCAN, and may ionise in a larger cell. Its form leaves a lasting rearrangement of the film. Its form is of a sort that in HSE06 is almost never as stable as charge +1, except in Ga-rich films with no In.", "r²SCAN": -0.45}, {"member": "cell 3, site 115, In 36 (3 O)", "note": "Its form is of a sort that in HSE06 is almost never as stable as charge +1, except in Ga-rich films with no In.", "r²SCAN": -0.16, "LAK": -0.17, "HSE06": -0.17}, {"member": "cell 3, site 147, In 11 (4 O)", "note": "Its form is shallow in r²SCAN, and may ionise in a larger cell. Its form lies over another that a wider search found at its site. Its form is of a sort that in HSE06 is almost never as stable as charge +1, except in Ga-rich films with no In.", "r²SCAN": -0.26, "LAK": -0.27, "HSE06": -0.29}, {"member": "cell 3, site 147, In 46 (4 O)", "note": "Its form is shallow in r²SCAN, and may ionise in a larger cell. Its form lies over another that a wider search found at its site. Its form is of a sort that in HSE06 is almost never as stable as charge +1, except in Ga-rich films with no In.", "r²SCAN": -0.18, "LAK": -0.22, "HSE06": -0.21}, {"note": "Its form is shallow in r²SCAN, and may ionise in a larger cell. Its form is of a sort that in HSE06 is almost never as stable as charge +1, except in Ga-rich films with no In."}, {"member": "cell 4, site 144, In 32 (4 O)", "note": "Its form is shallow in r²SCAN, and may ionise in a larger cell. Its form is of a sort that in HSE06 is almost never as stable as charge +1, except in Ga-rich films with no In.", "r²SCAN": -1.05, "LAK": -1.09, "HSE06": -1.25}, {"member": "cell 4, site 160, In 43 (4 O)", "note": "Its form is shallow in r²SCAN, and may ionise in a larger cell. Its form lies over another that a wider search found at its site. Its form is of a sort that in HSE06 is almost never as stable as charge +1, except in Ga-rich films with no In.", "r²SCAN": -0.21, "LAK": -0.21, "HSE06": -0.22}, {"member": "cell 4, site 160, In 47 (4 O)", "note": "Its form is shallow in r²SCAN, and may ionise in a larger cell. Its form lies over another that a wider search found at its site. Its form is of a sort that in HSE06 is almost never as stable as charge +1, except in Ga-rich films with no In.", "r²SCAN": -0.13, "LAK": -0.13, "HSE06": -0.13}, {"member": "cell 4, site 82, In 3 (3 O)", "note": "Its form is shallow in r²SCAN, and may ionise in a larger cell. Its form is of a sort that in HSE06 is almost never as stable as charge +1, except in Ga-rich films with no In.", "LAK": -0.65}, {"member": "cell 4, site 95, In 10 (4 O)", "note": "Its form is shallow in r²SCAN, and may ionise in a larger cell. Its form is of a sort that in HSE06 is almost never as stable as charge +1, except in Ga-rich films with no In.", "r²SCAN": -0.35, "LAK": -0.37, "HSE06": -0.39}, {"member": "cell 5, site 141, In 11 (4 O)", "note": "Its form leaves a lasting rearrangement of the film. Its form is of a sort that in HSE06 is almost never as stable as charge +1, except in Ga-rich films with no In.", "r²SCAN": 0.17, "LAK": 0.16, "HSE06": 0.14}, {"member": "cell 5, site 141, In 9 (4 O)", "note": "Its form leaves a lasting rearrangement of the film. Its form is of a sort that in HSE06 is almost never as stable as charge +1, except in Ga-rich films with no In.", "r²SCAN": -0.03, "LAK": -0.05, "HSE06": -0.06}, {"member": "cell 5, site 150, In 12 (4 O)", "note": "Its form is shallow in r²SCAN, and may ionise in a larger cell. Its form leaves a lasting rearrangement of the film. Its form is of a sort that in HSE06 is almost never as stable as charge +1, except in Ga-rich films with no In.", "r²SCAN": -0.03, "LAK": -0.03, "HSE06": -0.1}, {"member": "cell 5, site 150, In 46 (5 O)", "note": "Its form is shallow in r²SCAN, and may ionise in a larger cell. Its form leaves a lasting rearrangement of the film. Its form is of a sort that in HSE06 is almost never as stable as charge +1, except in Ga-rich films with no In.", "r²SCAN": -0.36, "LAK": -0.4}, {"note": "Its form is shallow in r²SCAN, and may ionise in a larger cell. Its form leaves a lasting rearrangement of the film. Its form is of a sort that in HSE06 is almost never as stable as charge +1, except in Ga-rich films with no In. Its form relaxes to another structure in HSE06.", "LAK": -0.67, "HSE06": -0.79}, {"note": "Its form is shallow in r²SCAN, and may ionise in a larger cell. Its form leaves a lasting rearrangement of the film. Its form is of a sort that in HSE06 is almost never as stable as charge +1, except in Ga-rich films with no In. Its form relaxes to another structure in HSE06.", "r²SCAN": -0.49, "HSE06": -0.72}, {"member": "cell 5, site 96, In 32 (4 O)", "note": "Its form is shallow in r²SCAN, and may ionise in a larger cell. Its form lies over another that a wider search found at its site. Its form is of a sort that in HSE06 is almost never as stable as charge +1, except in Ga-rich films with no In. Its form relaxes to another structure in HSE06.", "r²SCAN": -0.04, "LAK": -0.02, "HSE06": -0.13}, {"member": "cell 5, site 96, from a search of the whole cell, In 2 (4 O)", "note": "Its form is shallow in r²SCAN, and may ionise in a larger cell. Its form leaves a lasting rearrangement of the film. Its form is of a sort that in HSE06 is almost never as stable as charge +1, except in Ga-rich films with no In.", "LAK": -0.51}, {"member": "cell 6, site 112, In 26 (4 O)", "note": "Its form is shallow in r²SCAN, and may ionise in a larger cell. Its form leaves a lasting rearrangement of the film. Its form is of a sort that in HSE06 is almost never as stable as charge +1, except in Ga-rich films with no In.", "r²SCAN": -0.24, "LAK": -0.28, "HSE06": -0.29}, {"member": "cell 6, site 112, In 5 (4 O)", "note": "Its form is shallow in r²SCAN, and may ionise in a larger cell. Its form leaves a lasting rearrangement of the film. Its form is of a sort that in HSE06 is almost never as stable as charge +1, except in Ga-rich films with no In.", "r²SCAN": -0.25, "LAK": -0.28, "HSE06": -0.31}, {"note": "Its form is shallow in r²SCAN, and may ionise in a larger cell. Its form leaves a lasting rearrangement of the film. Its form lies over another that a wider search found at its site. Its form is of a sort that in HSE06 is almost never as stable as charge +1, except in Ga-rich films with no In.", "r²SCAN": -0.64, "HSE06": -0.75}, {"member": "cell 6, site 158, In 11 (4 O)", "note": "Its form is shallow in r²SCAN, and may ionise in a larger cell. Its form is of a sort that in HSE06 is almost never as stable as charge +1, except in Ga-rich films with no In.", "r²SCAN": -0.5, "HSE06": -0.56}, {"member": "cell 6, site 158, In 3 (4 O)", "note": "Its form is shallow in r²SCAN, and may ionise in a larger cell. Its form is of a sort that in HSE06 is almost never as stable as charge +1, except in Ga-rich films with no In.", "r²SCAN": -0.08, "LAK": -0.11, "HSE06": -0.13}, {"member": "cell 6, site 77, In 19 (4 O)", "note": "Its form is shallow in r²SCAN, and may ionise in a larger cell. Its form is of a sort that in HSE06 is almost never as stable as charge +1, except in Ga-rich films with no In.", "r²SCAN": -0.45, "LAK": -0.49}, {"member": "cell 7, site 115, In 36 (3 O)", "note": "Its form leaves a lasting rearrangement of the film. Its form is of a sort that in HSE06 is almost never as stable as charge +1, except in Ga-rich films with no In.", "r²SCAN": 0.0, "LAK": -0.01, "HSE06": 0.02}, {"member": "cell 7, site 115, In 9 (4 O)", "note": "Its form leaves a lasting rearrangement of the film. Its form is of a sort that in HSE06 is almost never as stable as charge +1, except in Ga-rich films with no In.", "r²SCAN": -0.34, "HSE06": -0.35}, {"member": "cell 7, site 121, In 24 (4 O)", "note": "Its form is shallow in r²SCAN, and may ionise in a larger cell. Its form leaves a lasting rearrangement of the film. Its form is of a sort that in HSE06 is almost never as stable as charge +1, except in Ga-rich films with no In. Its form relaxes to another structure in HSE06.", "r²SCAN": -0.38, "LAK": -0.38, "HSE06": -0.43}, {"member": "cell 7, site 78, In 17 (3 O)", "note": "Its form is shallow in r²SCAN, and may ionise in a larger cell. Its form is of a sort that in HSE06 is almost never as stable as charge +1, except in Ga-rich films with no In.", "r²SCAN": -1.08, "LAK": -1.15, "HSE06": -1.25}, {"note": "Its form is shallow in r²SCAN, and may ionise in a larger cell. Its form is of a sort that in HSE06 is almost never as stable as charge +1, except in Ga-rich films with no In.", "HSE06": -0.82}, {"member": "cell 8, site 113, In 16 (3 O)", "note": "Its form is shallow in r²SCAN, and may ionise in a larger cell. Its form leaves a lasting rearrangement of the film. Its form lies over another that a wider search found at its site. Its form is of a sort that in HSE06 is almost never as stable as charge +1, except in Ga-rich films with no In.", "r²SCAN": -0.04, "LAK": -0.11, "HSE06": -0.07}, {"member": "cell 8, site 113, In 40 (4 O)", "note": "Its form is shallow in r²SCAN, and may ionise in a larger cell. Its form leaves a lasting rearrangement of the film. Its form lies over another that a wider search found at its site. Its form is of a sort that in HSE06 is almost never as stable as charge +1, except in Ga-rich films with no In.", "r²SCAN": -0.21, "LAK": -0.23, "HSE06": -0.27}, {"member": "cell 8, site 113, from a search of the whole cell, In 16 (3 O)", "note": "Its form leaves a lasting rearrangement of the film. Its form is of a sort that in HSE06 is almost never as stable as charge +1, except in Ga-rich films with no In.", "r²SCAN": 0.02, "LAK": -0.01, "HSE06": -0.01}, {"member": "cell 8, site 113, from a search of the whole cell, In 44 (3 O)", "note": "Its form leaves a lasting rearrangement of the film. Its form is of a sort that in HSE06 is almost never as stable as charge +1, except in Ga-rich films with no In.", "r²SCAN": 0.02, "LAK": -0.01, "HSE06": 0.01}, {"member": "cell 8, site 73, In 37 (4 O)", "note": "Its form is shallow in r²SCAN, and may ionise in a larger cell. Its form lies over another that a wider search found at its site. Its form is of a sort that in HSE06 is almost never as stable as charge +1, except in Ga-rich films with no In.", "r²SCAN": -0.99, "LAK": -1.12, "HSE06": -1.25}, {"member": "cell 8, site 97, In 32 (4 O)", "note": "Its form is shallow in r²SCAN, and may ionise in a larger cell. Its form leaves a lasting rearrangement of the film. Its form is of a sort that in HSE06 is almost never as stable as charge +1, except in Ga-rich films with no In.", "r²SCAN": -0.28, "LAK": -0.31, "HSE06": -0.35}]}, {"quantity": "the In 3d shift of the most changed metal within 4 Å at charge +1, with the hole, in eV", "methods_and_checks": ["Plane-wave PAW DFT in VASP 6.6.1, with the potentials In_d, Ga_d_GW, Zn, O and H, at 450 eV, in a periodic amorphous cell of about 72 metal atoms, made self-consistent at the one k-point (¼, ¼, ¼). Each run begins with a rough one in PBEsol, which in a charged cell gives a BRMIX warning, as it starts from neutral atoms. Every run is a single point at a structure that r²SCAN relaxed in our DFT code, in a cell that a learned potential had quenched. A defect's structure is a minimum from a search about one site. It needn't be the lowest there, nor its charge the stable one. The cell has one defect for about 100 O, and a uniform background cancels any charge. Its O are matched to the perfect film's by the least movement, which also names any vacant site, and a distance from the defect is from the nearest of that site and its H. r²SCAN and LAK are meta-GGAs, and HSE06 is a screened hybrid. A shift is a core electron's binding energy, as XPS sees it, less its element's mean in the perfect cell. An initial-state shift has no hole, and is that of the depth of r²SCAN's 1s level, for the metals too. A shift with the hole comes from the cost in total energy of taking an electron from one atom's O 1s, In 3d, Ga 2p or Zn 2p shell and out of the cell, while the valence electrons relax, without spin, and the atoms and the other core electrons are held. That cost less the 1s level's depth is set against its mean over eight O, or two atoms of that metal, drawn at random from the perfect cell, and the difference is added to the initial-state shift. A defect's cell is aligned with the perfect one on the levels of the half of the atoms that lie furthest from the defect. The atoms described are any hydroxyl's O, the nearest metal to any H on metal and, where electrons are trapped, the nearby metal or pair of metals whose spheres gain most s electrons in r²SCAN. Beside an H, those must also match the metals that hold the electrons in our DFT code. If that leaves no O or no metal, the most changed one is added, which is that within 4 Å whose 1s level the defect moves most, up or down. In, Ga and Zn count as bonded to O within 2.65, 2.35 and 2.5 Å, and to H within 2.45, 2.2 and 2.25, and H to O within 1.3. An initial-state shift can have the wrong sign beside a defect: in our first 450 or so defects, r²SCAN's hole added 0.4 to 1.0 eV at a hydroxyl, and took 0.3 to 1.0 eV from a metal with trapped electrons, 0.2 ± 0.1 from a hydride's metal and 0.1 ± 0.2 from an O beside a vacancy. Beside a charged defect that was alone, with no free carriers, the shifts would be roughly 0.2 eV higher for each positive charge and lower for each negative one, which can be 100% of them, and that isn't added. The few drawn atoms leave the zero of the shifts with a hole unsure by about 0.04 eV, or 8% of a shift of 0.5 eV. In five defects' cells, a cutoff of 600 eV or four k-points moved r²SCAN's shifts by at most 0.01 eV, or 2% of their mean size. Between gases, such shifts were within about 5% of those of PySCF with all electrons, though each metal had only two or three gases. No larger cell was tried, and no second code has repeated a film. Against hydroxyls' measured O 1s shifts in eight crystalline hydroxides and oxyhydroxides, r²SCAN's were 14% (0.16 eV) off on average, mostly too small, which passes our bar of 25%. LAK's and HSE06's were 12% off. In amorphous InGaZnO₄, ZnGa₂O₄ and ZnAl₂O₄, seven separations of O 1s from a metal's line, less the same in that metal's own oxide, were 92% (0.23 eV) off in r²SCAN, which misses that bar, though the sources themselves scatter by 0.1 to 0.3 eV. The shifts of metal–metal bonds in GaSe and InSe had the right sign and were 33% too small, but are too few for a test. No shift at a vacancy or a hydride was checked."], "members": [{"member": "cell 1, site 102, In 6 (5 O)", "r²SCAN": -0.01, "LAK": -0.04, "HSE06": 0.02}, {"member": "cell 1, site 95, In 6 (6 O)", "note": "Its form leaves a lasting rearrangement of the film.", "r²SCAN": -0.03, "LAK": -0.04, "HSE06": 0.0}, {"member": "cell 2, site 128, In 20 (6 O)", "r²SCAN": -0.22, "LAK": -0.23, "HSE06": -0.24}, {"member": "cell 2, site 93, In 45 (5 O)", "r²SCAN": 0.18, "LAK": 0.18, "HSE06": 0.22}, {"member": "cell 3, site 109, In 24 (5 O)", "r²SCAN": 0.24, "LAK": 0.27, "HSE06": 0.27}, {"member": "cell 3, site 115, In 3 (4 O)", "note": "Its form leaves a lasting rearrangement of the film.", "r²SCAN": -0.04, "LAK": -0.05, "HSE06": 0.0}, {"member": "cell 3, site 147, In 34 (6 O)", "note": "Its form leaves a lasting rearrangement of the film.", "r²SCAN": -0.04, "LAK": -0.03, "HSE06": -0.02}, {"member": "cell 4, site 82, In 41 (5 O)", "r²SCAN": 0.42, "LAK": 0.43, "HSE06": 0.5}, {"member": "cell 4, site 95, In 26 (5 O)", "r²SCAN": -0.15, "LAK": -0.15, "HSE06": -0.13}, {"member": "cell 5, site 150, In 46 (5 O)", "note": "Its form leaves a lasting rearrangement of the film. Its form lies over another that a wider search found at its site.", "r²SCAN": 0.61, "LAK": 0.64, "HSE06": 0.63}, {"member": "cell 5, site 96, In 24 (6 O)", "r²SCAN": -0.02, "LAK": -0.03, "HSE06": -0.06}, {"member": "cell 6, site 112, In 37 (5 O)", "note": "Its form leaves a lasting rearrangement of the film.", "r²SCAN": -0.12, "LAK": -0.15, "HSE06": -0.1}, {"member": "cell 6, site 158, In 29 (6 O)", "r²SCAN": 0.13, "LAK": 0.12, "HSE06": 0.14}, {"member": "cell 7, site 115, In 15 (5 O)", "note": "Its form leaves a lasting rearrangement of the film. Its form lies over another that a wider search found at its site.", "r²SCAN": 0.16, "LAK": 0.16, "HSE06": 0.2}, {"member": "cell 7, site 121, In 12 (5 O)", "r²SCAN": 0.06, "LAK": 0.05, "HSE06": 0.09}, {"member": "cell 7, site 147, In 9 (5 O)", "r²SCAN": -0.1, "LAK": -0.12, "HSE06": -0.07}, {"member": "cell 7, site 78, In 7 (6 O)", "r²SCAN": 0.1, "LAK": 0.11, "HSE06": 0.11}, {"member": "cell 8, site 97, In 29 (5 O)", "note": "Its form lies over another that a wider search found at its site.", "r²SCAN": 0.33, "LAK": 0.32, "HSE06": 0.33}], "agreement": {"margin": 0.05, "all methods": {"on_each_member's_sign": {"agree": 12, "disagree": 0, "too_close_to_tell": 6}, "on_each_pair's_order": {"agree": 128, "disagree": 0, "too_close_to_tell": 25}}, "LAK against r²SCAN": {"on_each_member's_sign": {"agree": 12, "disagree": 0, "too_close_to_tell": 6}, "on_each_pair's_order": {"agree": 133, "disagree": 0, "too_close_to_tell": 20}, "mean_difference": -0.00333, "mean_absolute_difference_as_percent_of_the_mean_size": 8.1, "mean_absolute_difference_in_changes_between_members_as_percent_of_their_mean_size": 7.8}, "HSE06 against r²SCAN": {"on_each_member's_sign": {"agree": 13, "disagree": 0, "too_close_to_tell": 5}, "on_each_pair's_order": {"agree": 130, "disagree": 0, "too_close_to_tell": 23}, "mean_difference": 0.0217, "mean_absolute_difference_as_percent_of_the_mean_size": 17.2, "mean_absolute_difference_in_changes_between_members_as_percent_of_their_mean_size": 11.2}}}, {"quantity": "the O 1s shift of a hydroxyl's O at charge −1 (with two electrons trapped on metals), with the hole, in eV", "methods_and_checks": ["Plane-wave PAW DFT in VASP 6.6.1, with the potentials In_d, Ga_d_GW, Zn, O and H, at 450 eV, in a periodic amorphous cell of about 72 metal atoms, made self-consistent at the one k-point (¼, ¼, ¼). Each run begins with a rough one in PBEsol, which in a charged cell gives a BRMIX warning, as it starts from neutral atoms. Every run is a single point at a structure that r²SCAN relaxed in our DFT code, in a cell that a learned potential had quenched. A defect's structure is a minimum from a search about one site. It needn't be the lowest there, nor its charge the stable one. The cell has one defect for about 100 O, and a uniform background cancels any charge. Its O are matched to the perfect film's by the least movement, which also names any vacant site, and a distance from the defect is from the nearest of that site and its H. r²SCAN and LAK are meta-GGAs, and HSE06 is a screened hybrid. A shift is a core electron's binding energy, as XPS sees it, less its element's mean in the perfect cell. An initial-state shift has no hole, and is that of the depth of r²SCAN's 1s level, for the metals too. A shift with the hole comes from the cost in total energy of taking an electron from one atom's O 1s, In 3d, Ga 2p or Zn 2p shell and out of the cell, while the valence electrons relax, without spin, and the atoms and the other core electrons are held. That cost less the 1s level's depth is set against its mean over eight O, or two atoms of that metal, drawn at random from the perfect cell, and the difference is added to the initial-state shift. A defect's cell is aligned with the perfect one on the levels of the half of the atoms that lie furthest from the defect. The atoms described are any hydroxyl's O, the nearest metal to any H on metal and, where electrons are trapped, the nearby metal or pair of metals whose spheres gain most s electrons in r²SCAN. Beside an H, those must also match the metals that hold the electrons in our DFT code. If that leaves no O or no metal, the most changed one is added, which is that within 4 Å whose 1s level the defect moves most, up or down. In, Ga and Zn count as bonded to O within 2.65, 2.35 and 2.5 Å, and to H within 2.45, 2.2 and 2.25, and H to O within 1.3. An initial-state shift can have the wrong sign beside a defect: in our first 450 or so defects, r²SCAN's hole added 0.4 to 1.0 eV at a hydroxyl, and took 0.3 to 1.0 eV from a metal with trapped electrons, 0.2 ± 0.1 from a hydride's metal and 0.1 ± 0.2 from an O beside a vacancy. Beside a charged defect that was alone, with no free carriers, the shifts would be roughly 0.2 eV higher for each positive charge and lower for each negative one, which can be 100% of them, and that isn't added. The few drawn atoms leave the zero of the shifts with a hole unsure by about 0.04 eV, or 8% of a shift of 0.5 eV. In five defects' cells, a cutoff of 600 eV or four k-points moved r²SCAN's shifts by at most 0.01 eV, or 2% of their mean size. Between gases, such shifts were within about 5% of those of PySCF with all electrons, though each metal had only two or three gases. No larger cell was tried, and no second code has repeated a film. Against hydroxyls' measured O 1s shifts in eight crystalline hydroxides and oxyhydroxides, r²SCAN's were 14% (0.16 eV) off on average, mostly too small, which passes our bar of 25%. LAK's and HSE06's were 12% off. In amorphous InGaZnO₄, ZnGa₂O₄ and ZnAl₂O₄, seven separations of O 1s from a metal's line, less the same in that metal's own oxide, were 92% (0.23 eV) off in r²SCAN, which misses that bar, though the sources themselves scatter by 0.1 to 0.3 eV. The shifts of metal–metal bonds in GaSe and InSe had the right sign and were 33% too small, but are too few for a test. No shift at a vacancy or a hydride was checked."], "members": [{"member": "cell 1, site 102, O 122 (In2)", "note": "Its form leaves a lasting rearrangement of the film. Its form is of a sort that in HSE06 is almost never as stable as charge +1, except in Ga-rich films with no In.", "HSE06": 0.7}, {"member": "cell 1, site 108, O 108 (InZn2)", "note": "Its form is shallow in r²SCAN, and may ionise in a larger cell. Its form leaves a lasting rearrangement of the film. Its form is of a sort that in HSE06 is almost never as stable as charge +1, except in Ga-rich films with no In.", "r²SCAN": 1.29, "LAK": 1.41, "HSE06": 1.23}, {"note": "Its form is shallow in r²SCAN, and may ionise in a larger cell. Its form is of a sort that in HSE06 is almost never as stable as charge +1, except in Ga-rich films with no In."}, {"member": "cell 1, site 95, O 147 (In3)", "note": "Its form is shallow in r²SCAN, and may ionise in a larger cell. Its form leaves a lasting rearrangement of the film. Its form is of a sort that in HSE06 is almost never as stable as charge +1, except in Ga-rich films with no In.", "LAK": 0.65, "HSE06": 0.52}, {"note": "Its form is shallow in r²SCAN, and may ionise in a larger cell. Its form leaves a lasting rearrangement of the film. Its form lies over another that a wider search found at its site. Its form is of a sort that in HSE06 is almost never as stable as charge +1, except in Ga-rich films with no In.", "LAK": 1.24}, {"note": "Its form is shallow in r²SCAN, and may ionise in a larger cell. Its form leaves a lasting rearrangement of the film. Its form is of a sort that in HSE06 is almost never as stable as charge +1, except in Ga-rich films with no In. Its form relaxes to another structure in HSE06.", "r²SCAN": 1.18, "LAK": 1.31}, {"note": "Its form is shallow in r²SCAN, and may ionise in a larger cell. Its form is of a sort that in HSE06 is almost never as stable as charge +1, except in Ga-rich films with no In.", "r²SCAN": 1.33, "HSE06": 1.34}, {"member": "cell 2, site 93, O 146 (In2Zn)", "note": "Its form is shallow in r²SCAN, and may ionise in a larger cell. Its form leaves a lasting rearrangement of the film. Its form lies over another that a wider search found at its site. Its form is of a sort that in HSE06 is almost never as stable as charge +1, except in Ga-rich films with no In.", "r²SCAN": 1.1, "LAK": 1.19, "HSE06": 1.02}, {"member": "cell 3, site 109, O 132 (In3)", "note": "Its form is shallow in r²SCAN, and may ionise in a larger cell. Its form leaves a lasting rearrangement of the film. Its form is of a sort that in HSE06 is almost never as stable as charge +1, except in Ga-rich films with no In.", "r²SCAN": 1.26, "LAK": 1.43, "HSE06": 1.24}, {"member": "cell 3, site 115, O 82 (InZn)", "note": "Its form is of a sort that in HSE06 is almost never as stable as charge +1, except in Ga-rich films with no In.", "r²SCAN": 1.12, "LAK": 1.28, "HSE06": 1.12}, {"member": "cell 3, site 147, O 133 (In2Zn)", "note": "Its form is shallow in r²SCAN, and may ionise in a larger cell. Its form lies over another that a wider search found at its site. Its form is of a sort that in HSE06 is almost never as stable as charge +1, except in Ga-rich films with no In.", "r²SCAN": 1.69, "LAK": 1.82, "HSE06": 1.67}, {"note": "Its form is shallow in r²SCAN, and may ionise in a larger cell. Its form is of a sort that in HSE06 is almost never as stable as charge +1, except in Ga-rich films with no In."}, {"member": "cell 4, site 144, O 86 (In2)", "note": "Its form is shallow in r²SCAN, and may ionise in a larger cell. Its form is of a sort that in HSE06 is almost never as stable as charge +1, except in Ga-rich films with no In.", "r²SCAN": 1.32, "LAK": 1.43, "HSE06": 1.25}, {"member": "cell 4, site 160, O 77 (In2)", "note": "Its form is shallow in r²SCAN, and may ionise in a larger cell. Its form lies over another that a wider search found at its site. Its form is of a sort that in HSE06 is almost never as stable as charge +1, except in Ga-rich films with no In.", "r²SCAN": 1.1, "LAK": 1.23, "HSE06": 1.06}, {"member": "cell 4, site 82, O 164 (Zn3)", "note": "Its form is shallow in r²SCAN, and may ionise in a larger cell. Its form is of a sort that in HSE06 is almost never as stable as charge +1, except in Ga-rich films with no In.", "r²SCAN": 0.8, "LAK": 0.86}, {"member": "cell 4, site 95, O 95 (In3)", "note": "Its form is shallow in r²SCAN, and may ionise in a larger cell. Its form is of a sort that in HSE06 is almost never as stable as charge +1, except in Ga-rich films with no In.", "r²SCAN": 1.7, "LAK": 1.81, "HSE06": 1.7}, {"member": "cell 5, site 141, O 143 (InZn2)", "note": "Its form leaves a lasting rearrangement of the film. Its form is of a sort that in HSE06 is almost never as stable as charge +1, except in Ga-rich films with no In.", "LAK": 0.66, "HSE06": 0.5}, {"member": "cell 5, site 150, O 97 (In3)", "note": "Its form is shallow in r²SCAN, and may ionise in a larger cell. Its form leaves a lasting rearrangement of the film. Its form is of a sort that in HSE06 is almost never as stable as charge +1, except in Ga-rich films with no In.", "r²SCAN": 0.97, "LAK": 1.09, "HSE06": 0.95}, {"note": "Its form is shallow in r²SCAN, and may ionise in a larger cell. Its form leaves a lasting rearrangement of the film. Its form is of a sort that in HSE06 is almost never as stable as charge +1, except in Ga-rich films with no In. Its form relaxes to another structure in HSE06.", "r²SCAN": 1.34, "LAK": 1.46, "HSE06": 1.33}, {"member": "cell 5, site 96, O 96 (In3)", "note": "Its form is shallow in r²SCAN, and may ionise in a larger cell. Its form lies over another that a wider search found at its site. Its form is of a sort that in HSE06 is almost never as stable as charge +1, except in Ga-rich films with no In. Its form relaxes to another structure in HSE06.", "r²SCAN": 0.56, "HSE06": 0.51}, {"member": "cell 5, site 96, from a search of the whole cell, O 100 (In2)", "note": "Its form is shallow in r²SCAN, and may ionise in a larger cell. Its form leaves a lasting rearrangement of the film. Its form is of a sort that in HSE06 is almost never as stable as charge +1, except in Ga-rich films with no In.", "LAK": 1.33, "HSE06": 1.16}, {"member": "cell 6, site 112, O 112 (In2Zn)", "note": "Its form is shallow in r²SCAN, and may ionise in a larger cell. Its form leaves a lasting rearrangement of the film. Its form is of a sort that in HSE06 is almost never as stable as charge +1, except in Ga-rich films with no In.", "r²SCAN": 1.29, "LAK": 1.37, "HSE06": 1.25}, {"note": "Its form is shallow in r²SCAN, and may ionise in a larger cell. Its form leaves a lasting rearrangement of the film. Its form lies over another that a wider search found at its site. Its form is of a sort that in HSE06 is almost never as stable as charge +1, except in Ga-rich films with no In.", "r²SCAN": 1.69, "LAK": 1.73, "HSE06": 1.65}, {"member": "cell 6, site 158, O 139 (InZn)", "note": "Its form is shallow in r²SCAN, and may ionise in a larger cell. Its form is of a sort that in HSE06 is almost never as stable as charge +1, except in Ga-rich films with no In.", "r²SCAN": 0.45, "HSE06": 0.42}, {"member": "cell 6, site 77, O 85 (In2Zn)", "note": "Its form is shallow in r²SCAN, and may ionise in a larger cell. Its form is of a sort that in HSE06 is almost never as stable as charge +1, except in Ga-rich films with no In.", "r²SCAN": 1.54, "LAK": 1.68, "HSE06": 1.53}, {"member": "cell 7, site 115, O 100 (InZn2)", "note": "Its form leaves a lasting rearrangement of the film. Its form is of a sort that in HSE06 is almost never as stable as charge +1, except in Ga-rich films with no In.", "r²SCAN": 1.18, "LAK": 1.29, "HSE06": 1.13}, {"member": "cell 7, site 121, O 128 (InZn2)", "note": "Its form is shallow in r²SCAN, and may ionise in a larger cell. Its form leaves a lasting rearrangement of the film. Its form is of a sort that in HSE06 is almost never as stable as charge +1, except in Ga-rich films with no In. Its form relaxes to another structure in HSE06.", "r²SCAN": 0.87, "LAK": 0.95, "HSE06": 0.82}, {"member": "cell 7, site 78, O 104 (InZn2)", "note": "Its form is shallow in r²SCAN, and may ionise in a larger cell. Its form is of a sort that in HSE06 is almost never as stable as charge +1, except in Ga-rich films with no In.", "r²SCAN": 1.1, "LAK": 1.15, "HSE06": 1.03}, {"note": "Its form is shallow in r²SCAN, and may ionise in a larger cell. Its form is of a sort that in HSE06 is almost never as stable as charge +1, except in Ga-rich films with no In.", "r²SCAN": 1.34, "LAK": 1.47, "HSE06": 1.35}, {"member": "cell 8, site 113, O 132 (InZn2)", "note": "Its form is shallow in r²SCAN, and may ionise in a larger cell. Its form leaves a lasting rearrangement of the film. Its form lies over another that a wider search found at its site. Its form is of a sort that in HSE06 is almost never as stable as charge +1, except in Ga-rich films with no In.", "r²SCAN": 1.34, "LAK": 1.47, "HSE06": 1.34}, {"member": "cell 8, site 113, from a search of the whole cell, O 128 (InZn)", "note": "Its form leaves a lasting rearrangement of the film. Its form is of a sort that in HSE06 is almost never as stable as charge +1, except in Ga-rich films with no In.", "r²SCAN": 0.99, "LAK": 1.13, "HSE06": 0.96}, {"member": "cell 8, site 73, O 73 (InZn2)", "note": "Its form is shallow in r²SCAN, and may ionise in a larger cell. Its form lies over another that a wider search found at its site. Its form is of a sort that in HSE06 is almost never as stable as charge +1, except in Ga-rich films with no In.", "r²SCAN": 1.83, "LAK": 1.95, "HSE06": 1.83}, {"member": "cell 8, site 97, O 164 (Zn3)", "note": "Its form is shallow in r²SCAN, and may ionise in a larger cell. Its form leaves a lasting rearrangement of the film. Its form is of a sort that in HSE06 is almost never as stable as charge +1, except in Ga-rich films with no In.", "r²SCAN": 1.04, "LAK": 1.15, "HSE06": 1.01}]}, {"quantity": "the O 1s shift of the most changed O within 4 Å at charge −1, with the hole, in eV", "methods_and_checks": ["Plane-wave PAW DFT in VASP 6.6.1, with the potentials In_d, Ga_d_GW, Zn, O and H, at 450 eV, in a periodic amorphous cell of about 72 metal atoms, made self-consistent at the one k-point (¼, ¼, ¼). Each run begins with a rough one in PBEsol, which in a charged cell gives a BRMIX warning, as it starts from neutral atoms. Every run is a single point at a structure that r²SCAN relaxed in our DFT code, in a cell that a learned potential had quenched. A defect's structure is a minimum from a search about one site. It needn't be the lowest there, nor its charge the stable one. The cell has one defect for about 100 O, and a uniform background cancels any charge. Its O are matched to the perfect film's by the least movement, which also names any vacant site, and a distance from the defect is from the nearest of that site and its H. r²SCAN and LAK are meta-GGAs, and HSE06 is a screened hybrid. A shift is a core electron's binding energy, as XPS sees it, less its element's mean in the perfect cell. An initial-state shift has no hole, and is that of the depth of r²SCAN's 1s level, for the metals too. A shift with the hole comes from the cost in total energy of taking an electron from one atom's O 1s, In 3d, Ga 2p or Zn 2p shell and out of the cell, while the valence electrons relax, without spin, and the atoms and the other core electrons are held. That cost less the 1s level's depth is set against its mean over eight O, or two atoms of that metal, drawn at random from the perfect cell, and the difference is added to the initial-state shift. A defect's cell is aligned with the perfect one on the levels of the half of the atoms that lie furthest from the defect. The atoms described are any hydroxyl's O, the nearest metal to any H on metal and, where electrons are trapped, the nearby metal or pair of metals whose spheres gain most s electrons in r²SCAN. Beside an H, those must also match the metals that hold the electrons in our DFT code. If that leaves no O or no metal, the most changed one is added, which is that within 4 Å whose 1s level the defect moves most, up or down. In, Ga and Zn count as bonded to O within 2.65, 2.35 and 2.5 Å, and to H within 2.45, 2.2 and 2.25, and H to O within 1.3. An initial-state shift can have the wrong sign beside a defect: in our first 450 or so defects, r²SCAN's hole added 0.4 to 1.0 eV at a hydroxyl, and took 0.3 to 1.0 eV from a metal with trapped electrons, 0.2 ± 0.1 from a hydride's metal and 0.1 ± 0.2 from an O beside a vacancy. Beside a charged defect that was alone, with no free carriers, the shifts would be roughly 0.2 eV higher for each positive charge and lower for each negative one, which can be 100% of them, and that isn't added. The few drawn atoms leave the zero of the shifts with a hole unsure by about 0.04 eV, or 8% of a shift of 0.5 eV. In five defects' cells, a cutoff of 600 eV or four k-points moved r²SCAN's shifts by at most 0.01 eV, or 2% of their mean size. Between gases, such shifts were within about 5% of those of PySCF with all electrons, though each metal had only two or three gases. No larger cell was tried, and no second code has repeated a film. Against hydroxyls' measured O 1s shifts in eight crystalline hydroxides and oxyhydroxides, r²SCAN's were 14% (0.16 eV) off on average, mostly too small, which passes our bar of 25%. LAK's and HSE06's were 12% off. In amorphous InGaZnO₄, ZnGa₂O₄ and ZnAl₂O₄, seven separations of O 1s from a metal's line, less the same in that metal's own oxide, were 92% (0.23 eV) off in r²SCAN, which misses that bar, though the sources themselves scatter by 0.1 to 0.3 eV. The shifts of metal–metal bonds in GaSe and InSe had the right sign and were 33% too small, but are too few for a test. No shift at a vacancy or a hydride was checked."], "members": [{"member": "cell 1, site 102, O 152 (In3Zn)", "note": "Its form is of a sort that usually isn't the lowest at this charge.", "r²SCAN": -0.51, "LAK": -0.51}, {"member": "cell 1, site 108, O 111 (In3Zn)", "note": "Its form is of a sort that usually isn't the lowest at this charge.", "r²SCAN": 0.08, "LAK": 0.11, "HSE06": 0.08}, {"note": "Its form lies over another that a wider search found at its site. Its form is of a sort that usually isn't the lowest at this charge.", "r²SCAN": -0.36, "LAK": -0.39, "HSE06": -0.38}, {"note": "Its form is of a sort that usually isn't the lowest at this charge.", "r²SCAN": -0.42, "LAK": -0.45, "HSE06": -0.49}, {"member": "cell 1, site 95, O 132 (In4)", "note": "Its form is of a sort that usually isn't the lowest at this charge.", "r²SCAN": 0.09, "LAK": 0.11, "HSE06": 0.11}, {"member": "cell 2, site 128, O 152 (In3Zn)", "note": "Its form is of a sort that usually isn't the lowest at this charge.", "r²SCAN": -0.11, "LAK": -0.11, "HSE06": -0.1}, {"note": "Its form is of a sort that usually isn't the lowest at this charge.", "r²SCAN": -0.37, "LAK": -0.38, "HSE06": -0.38}, {"member": "cell 2, site 166, O 79 (In3)", "note": "Its form is of a sort that usually isn't the lowest at this charge.", "r²SCAN": 0.03, "LAK": 0.06, "HSE06": 0.03}, {"member": "cell 2, site 93, O 159 (In3Zn)", "note": "Its form is of a sort that usually isn't the lowest at this charge. Its form relaxes to another structure in HSE06.", "r²SCAN": -0.56, "LAK": -0.6, "HSE06": -0.61}, {"member": "cell 3, site 109, O 163 (In4)", "note": "Its form leaves a lasting rearrangement of the film. Its form is of a sort that usually isn't the lowest at this charge.", "r²SCAN": 0.11, "LAK": 0.12, "HSE06": 0.12}, {"member": "cell 3, site 115, O 80 (Zn4)", "note": "Its form is of a sort that usually isn't the lowest at this charge.", "r²SCAN": 0.42, "LAK": 0.39, "HSE06": 0.36}, {"member": "cell 3, site 147, O 83 (In2Zn2)", "note": "Its form is of a sort that usually isn't the lowest at this charge.", "r²SCAN": -0.2, "LAK": -0.21, "HSE06": -0.25}, {"note": "Its form is of a sort that usually isn't the lowest at this charge.", "r²SCAN": -0.43, "HSE06": -0.49}, {"member": "cell 4, site 144, O 144 (In2Zn)", "note": "Its form is of a sort that usually isn't the lowest at this charge.", "LAK": -0.56}, {"member": "cell 4, site 160, O 92 (In3)", "note": "Its form leaves a lasting rearrangement of the film. Its form is of a sort that usually isn't the lowest at this charge.", "r²SCAN": -0.43, "LAK": -0.43}, {"member": "cell 4, site 82, O 103 (In3Zn)", "note": "Its form leaves a lasting rearrangement of the film. Its form is of a sort that usually isn't the lowest at this charge.", "r²SCAN": -0.02, "LAK": -0.03, "HSE06": -0.05}, {"member": "cell 4, site 95, O 88 (In3)", "note": "Its form is of a sort that usually isn't the lowest at this charge.", "r²SCAN": -1.02, "LAK": -1.04, "HSE06": -1.04}, {"member": "cell 5, site 141, O 143 (In2Zn2)", "note": "Its form is of a sort that usually isn't the lowest at this charge.", "HSE06": 0.42}, {"member": "cell 5, site 150, O 150 (In4)", "note": "Its form leaves a lasting rearrangement of the film. Its form is of a sort that usually isn't the lowest at this charge. Its form relaxes to another structure in HSE06.", "r²SCAN": -0.49, "LAK": -0.49, "HSE06": -0.5}, {"note": "Its form is of a sort that usually isn't the lowest at this charge.", "r²SCAN": -0.17, "LAK": -0.17, "HSE06": -0.16}, {"member": "cell 5, site 96, O 167 (In2Zn)", "note": "Its form leaves a lasting rearrangement of the film. Its form is of a sort that usually isn't the lowest at this charge.", "r²SCAN": -0.77, "LAK": -0.76, "HSE06": -0.83}, {"member": "cell 6, site 112, O 83 (In3Zn)", "note": "Its form is of a sort that usually isn't the lowest at this charge.", "r²SCAN": -0.11, "LAK": -0.12, "HSE06": -0.13}, {"note": "Its form leaves a lasting rearrangement of the film. Its form is of a sort that usually isn't the lowest at this charge."}, {"member": "cell 6, site 158, O 143 (In3Zn)", "note": "Its form is of a sort that usually isn't the lowest at this charge.", "LAK": -0.73, "HSE06": -0.74}, {"member": "cell 6, site 77, O 102 (InZn2)", "note": "Its form leaves a lasting rearrangement of the film. Its form is of a sort that usually isn't the lowest at this charge.", "r²SCAN": -0.1, "LAK": -0.1, "HSE06": -0.11}, {"member": "cell 7, site 115, O 80 (In3)", "note": "Its form leaves a lasting rearrangement of the film. Its form is of a sort that usually isn't the lowest at this charge.", "LAK": -0.73, "HSE06": -0.75}, {"member": "cell 7, site 121, O 143 (In3Zn)", "note": "Its form leaves a lasting rearrangement of the film. Its form is of a sort that usually isn't the lowest at this charge.", "r²SCAN": 0.28, "LAK": 0.28, "HSE06": 0.26}, {"member": "cell 7, site 147, O 108 (In2Zn2)", "note": "Its form is of a sort that usually isn't the lowest at this charge.", "r²SCAN": -0.69, "LAK": -0.74, "HSE06": -0.75}, {"member": "cell 7, site 78, O 148 (InZn2)", "note": "Its form is of a sort that usually isn't the lowest at this charge.", "r²SCAN": -0.6, "LAK": -0.65, "HSE06": -0.67}, {"note": "Its form is of a sort that usually isn't the lowest at this charge."}, {"member": "cell 8, site 113, O 132 (In3Zn)", "note": "Its form is of a sort that usually isn't the lowest at this charge.", "r²SCAN": -0.39, "LAK": -0.38, "HSE06": -0.4}, {"member": "cell 8, site 73, O 82 (In3Zn)", "note": "Its form is shallow in r²SCAN, and may ionise in a larger cell. Its form is of a sort that usually isn't the lowest at this charge.", "r²SCAN": -0.51}, {"member": "cell 8, site 97, O 121 (In2Zn2)", "note": "Its form leaves a lasting rearrangement of the film. Its form is of a sort that usually isn't the lowest at this charge.", "r²SCAN": -0.27, "LAK": -0.27, "HSE06": -0.27}]}, {"quantity": "the O 1s shift of a hydroxyl's O at charge +1, with the hole, in eV", "methods_and_checks": ["Plane-wave PAW DFT in VASP 6.6.1, with the potentials In_d, Ga_d_GW, Zn, O and H, at 450 eV, in a periodic amorphous cell of about 72 metal atoms, made self-consistent at the one k-point (¼, ¼, ¼). Each run begins with a rough one in PBEsol, which in a charged cell gives a BRMIX warning, as it starts from neutral atoms. Every run is a single point at a structure that r²SCAN relaxed in our DFT code, in a cell that a learned potential had quenched. A defect's structure is a minimum from a search about one site. It needn't be the lowest there, nor its charge the stable one. The cell has one defect for about 100 O, and a uniform background cancels any charge. Its O are matched to the perfect film's by the least movement, which also names any vacant site, and a distance from the defect is from the nearest of that site and its H. r²SCAN and LAK are meta-GGAs, and HSE06 is a screened hybrid. A shift is a core electron's binding energy, as XPS sees it, less its element's mean in the perfect cell. An initial-state shift has no hole, and is that of the depth of r²SCAN's 1s level, for the metals too. A shift with the hole comes from the cost in total energy of taking an electron from one atom's O 1s, In 3d, Ga 2p or Zn 2p shell and out of the cell, while the valence electrons relax, without spin, and the atoms and the other core electrons are held. That cost less the 1s level's depth is set against its mean over eight O, or two atoms of that metal, drawn at random from the perfect cell, and the difference is added to the initial-state shift. A defect's cell is aligned with the perfect one on the levels of the half of the atoms that lie furthest from the defect. The atoms described are any hydroxyl's O, the nearest metal to any H on metal and, where electrons are trapped, the nearby metal or pair of metals whose spheres gain most s electrons in r²SCAN. Beside an H, those must also match the metals that hold the electrons in our DFT code. If that leaves no O or no metal, the most changed one is added, which is that within 4 Å whose 1s level the defect moves most, up or down. In, Ga and Zn count as bonded to O within 2.65, 2.35 and 2.5 Å, and to H within 2.45, 2.2 and 2.25, and H to O within 1.3. An initial-state shift can have the wrong sign beside a defect: in our first 450 or so defects, r²SCAN's hole added 0.4 to 1.0 eV at a hydroxyl, and took 0.3 to 1.0 eV from a metal with trapped electrons, 0.2 ± 0.1 from a hydride's metal and 0.1 ± 0.2 from an O beside a vacancy. Beside a charged defect that was alone, with no free carriers, the shifts would be roughly 0.2 eV higher for each positive charge and lower for each negative one, which can be 100% of them, and that isn't added. The few drawn atoms leave the zero of the shifts with a hole unsure by about 0.04 eV, or 8% of a shift of 0.5 eV. In five defects' cells, a cutoff of 600 eV or four k-points moved r²SCAN's shifts by at most 0.01 eV, or 2% of their mean size. Between gases, such shifts were within about 5% of those of PySCF with all electrons, though each metal had only two or three gases. No larger cell was tried, and no second code has repeated a film. Against hydroxyls' measured O 1s shifts in eight crystalline hydroxides and oxyhydroxides, r²SCAN's were 14% (0.16 eV) off on average, mostly too small, which passes our bar of 25%. LAK's and HSE06's were 12% off. In amorphous InGaZnO₄, ZnGa₂O₄ and ZnAl₂O₄, seven separations of O 1s from a metal's line, less the same in that metal's own oxide, were 92% (0.23 eV) off in r²SCAN, which misses that bar, though the sources themselves scatter by 0.1 to 0.3 eV. The shifts of metal–metal bonds in GaSe and InSe had the right sign and were 33% too small, but are too few for a test. No shift at a vacancy or a hydride was checked."], "members": [{"r²SCAN": 1.28, "HSE06": 1.27}, {"member": "cell 1, site 108, O 116 (In2Zn)", "r²SCAN": 2.26, "LAK": 2.41, "HSE06": 2.3}, {"note": "Its form leaves a lasting rearrangement of the film.", "r²SCAN": 1.87, "LAK": 2.0, "HSE06": 1.89}, {"member": "cell 1, site 95, O 164 (In2Zn)", "note": "Its form leaves a lasting rearrangement of the film.", "r²SCAN": 1.42, "LAK": 1.58, "HSE06": 1.43}, {"r²SCAN": 1.66, "LAK": 1.81, "HSE06": 1.66}, {"note": "Its form leaves a lasting rearrangement of the film.", "r²SCAN": 1.32, "LAK": 1.45, "HSE06": 1.31}, {"note": "Its form lies over another that a wider search found at its site.", "LAK": 1.58, "HSE06": 1.41}, {"member": "cell 2, site 166, from a later search, O 112 (In2)", "note": "Its form leaves a lasting rearrangement of the film.", "r²SCAN": 1.04, "LAK": 1.16}, {"member": "cell 2, site 93, O 90 (In2)", "r²SCAN": 0.94, "LAK": 1.1, "HSE06": 0.94}, {"member": "cell 3, site 109, O 132 (In3)", "LAK": 1.69}, {"member": "cell 3, site 115, O 82 (In2)", "note": "Its form leaves a lasting rearrangement of the film.", "r²SCAN": 0.88, "LAK": 1.02, "HSE06": 0.89}, {"member": "cell 3, site 147, O 103 (In2Zn)", "note": "Its form leaves a lasting rearrangement of the film.", "r²SCAN": 1.89, "LAK": 2.04, "HSE06": 1.9}, {"r²SCAN": 2.02, "LAK": 2.2, "HSE06": 2.03}, {"member": "cell 4, site 144, O 166 (In2Zn)", "r²SCAN": 1.41, "LAK": 1.53, "HSE06": 1.44}, {"member": "cell 4, site 160, O 94 (InZn)", "r²SCAN": 1.47, "LAK": 1.64, "HSE06": 1.48}, {"member": "cell 4, site 82, O 74 (In3)", "r²SCAN": 1.22, "LAK": 1.35, "HSE06": 1.23}, {"member": "cell 4, site 95, O 155 (In3)", "r²SCAN": 1.86, "LAK": 2.02, "HSE06": 1.89}, {"member": "cell 5, site 141, O 145 (In3)", "note": "Its form relaxes to another structure in HSE06.", "r²SCAN": 1.42, "LAK": 1.56, "HSE06": 1.43}, {"member": "cell 5, site 150, O 150 (In3)", "note": "Its form leaves a lasting rearrangement of the film. Its form lies over another that a wider search found at its site.", "r²SCAN": 1.89, "LAK": 2.06, "HSE06": 1.93}, {"note": "Its form relaxes to another structure in HSE06.", "r²SCAN": 1.27, "LAK": 1.46, "HSE06": 1.27}, {"member": "cell 5, site 96, O 100 (In2)", "LAK": 1.33, "HSE06": 1.18}, {"member": "cell 6, site 112, O 124 (In2)", "note": "Its form leaves a lasting rearrangement of the film.", "r²SCAN": 1.33, "LAK": 1.49, "HSE06": 1.34}, {"note": "Its form leaves a lasting rearrangement of the film."}, {"member": "cell 6, site 158, O 134 (In2Zn)", "r²SCAN": 1.88, "LAK": 2.04, "HSE06": 1.91}, {"member": "cell 6, site 77, O 85 (In2Zn)", "r²SCAN": 1.82, "LAK": 1.99, "HSE06": 1.85}, {"member": "cell 7, site 115, O 115 (InZn)", "note": "Its form leaves a lasting rearrangement of the film. Its form lies over another that a wider search found at its site.", "LAK": 1.59, "HSE06": 1.37}, {"member": "cell 7, site 121, O 113 (InZn2)", "r²SCAN": 1.8, "LAK": 1.92, "HSE06": 1.82}, {"member": "cell 7, site 147, O 147 (In3)", "r²SCAN": 1.34, "LAK": 1.47, "HSE06": 1.35}, {"member": "cell 7, site 78, O 99 (In3)", "r²SCAN": 1.76, "LAK": 1.93, "HSE06": 1.76}, {"r²SCAN": 1.28, "LAK": 1.41, "HSE06": 1.28}, {"member": "cell 8, site 113, O 113 (In3)", "r²SCAN": 1.42, "LAK": 1.58, "HSE06": 1.45}, {"member": "cell 8, site 97, O 97 (In3)", "note": "Its form lies over another that a wider search found at its site.", "r²SCAN": 1.97, "LAK": 2.14, "HSE06": 2.03}]}, {"quantity": "the Zn 2p shift of the nearest metal to an H on metal at charge −1, with the hole, in eV", "methods_and_checks": ["Plane-wave PAW DFT in VASP 6.6.1, with the potentials In_d, Ga_d_GW, Zn, O and H, at 450 eV, in a periodic amorphous cell of about 72 metal atoms, made self-consistent at the one k-point (¼, ¼, ¼). Each run begins with a rough one in PBEsol, which in a charged cell gives a BRMIX warning, as it starts from neutral atoms. Every run is a single point at a structure that r²SCAN relaxed in our DFT code, in a cell that a learned potential had quenched. A defect's structure is a minimum from a search about one site. It needn't be the lowest there, nor its charge the stable one. The cell has one defect for about 100 O, and a uniform background cancels any charge. Its O are matched to the perfect film's by the least movement, which also names any vacant site, and a distance from the defect is from the nearest of that site and its H. r²SCAN and LAK are meta-GGAs, and HSE06 is a screened hybrid. A shift is a core electron's binding energy, as XPS sees it, less its element's mean in the perfect cell. An initial-state shift has no hole, and is that of the depth of r²SCAN's 1s level, for the metals too. A shift with the hole comes from the cost in total energy of taking an electron from one atom's O 1s, In 3d, Ga 2p or Zn 2p shell and out of the cell, while the valence electrons relax, without spin, and the atoms and the other core electrons are held. That cost less the 1s level's depth is set against its mean over eight O, or two atoms of that metal, drawn at random from the perfect cell, and the difference is added to the initial-state shift. A defect's cell is aligned with the perfect one on the levels of the half of the atoms that lie furthest from the defect. The atoms described are any hydroxyl's O, the nearest metal to any H on metal and, where electrons are trapped, the nearby metal or pair of metals whose spheres gain most s electrons in r²SCAN. Beside an H, those must also match the metals that hold the electrons in our DFT code. If that leaves no O or no metal, the most changed one is added, which is that within 4 Å whose 1s level the defect moves most, up or down. In, Ga and Zn count as bonded to O within 2.65, 2.35 and 2.5 Å, and to H within 2.45, 2.2 and 2.25, and H to O within 1.3. An initial-state shift can have the wrong sign beside a defect: in our first 450 or so defects, r²SCAN's hole added 0.4 to 1.0 eV at a hydroxyl, and took 0.3 to 1.0 eV from a metal with trapped electrons, 0.2 ± 0.1 from a hydride's metal and 0.1 ± 0.2 from an O beside a vacancy. Beside a charged defect that was alone, with no free carriers, the shifts would be roughly 0.2 eV higher for each positive charge and lower for each negative one, which can be 100% of them, and that isn't added. The few drawn atoms leave the zero of the shifts with a hole unsure by about 0.04 eV, or 8% of a shift of 0.5 eV. In five defects' cells, a cutoff of 600 eV or four k-points moved r²SCAN's shifts by at most 0.01 eV, or 2% of their mean size. Between gases, such shifts were within about 5% of those of PySCF with all electrons, though each metal had only two or three gases. No larger cell was tried, and no second code has repeated a film. Against hydroxyls' measured O 1s shifts in eight crystalline hydroxides and oxyhydroxides, r²SCAN's were 14% (0.16 eV) off on average, mostly too small, which passes our bar of 25%. LAK's and HSE06's were 12% off. In amorphous InGaZnO₄, ZnGa₂O₄ and ZnAl₂O₄, seven separations of O 1s from a metal's line, less the same in that metal's own oxide, were 92% (0.23 eV) off in r²SCAN, which misses that bar, though the sources themselves scatter by 0.1 to 0.3 eV. The shifts of metal–metal bonds in GaSe and InSe had the right sign and were 33% too small, but are too few for a test. No shift at a vacancy or a hydride was checked."], "members": [{"member": "cell 1, site 108, Zn 69 (3 O and 1 H)", "note": "Its form is of a sort that usually isn't the lowest at this charge.", "r²SCAN": 0.07, "LAK": 0.04, "HSE06": 0.04}, {"note": "Its form lies over another that a wider search found at its site. Its form is of a sort that usually isn't the lowest at this charge.", "r²SCAN": -0.14, "LAK": -0.2, "HSE06": -0.16}, {"note": "Its form is of a sort that usually isn't the lowest at this charge.", "r²SCAN": -0.05, "LAK": -0.09, "HSE06": -0.06}, {"note": "Its form is of a sort that usually isn't the lowest at this charge.", "r²SCAN": -0.29, "LAK": -0.35, "HSE06": -0.31}, {"member": "cell 2, site 166, Zn 65 (3 O and 1 H)", "note": "Its form is of a sort that usually isn't the lowest at this charge.", "r²SCAN": 0.16, "LAK": 0.15, "HSE06": 0.16}, {"member": "cell 3, site 115, Zn 53 (3 O and 1 H)", "note": "Its form is of a sort that usually isn't the lowest at this charge.", "r²SCAN": 0.37, "LAK": 0.35, "HSE06": 0.36}, {"note": "Its form is of a sort that usually isn't the lowest at this charge.", "r²SCAN": 0.35, "LAK": 0.31, "HSE06": 0.37}, {"member": "cell 5, site 141, Zn 51 (4 O and 1 H)", "note": "Its form is of a sort that usually isn't the lowest at this charge.", "r²SCAN": 0.0, "LAK": 0.01, "HSE06": -0.03}, {"member": "cell 6, site 112, Zn 65 (3 O and 1 H)", "note": "Its form is of a sort that usually isn't the lowest at this charge.", "r²SCAN": 0.0, "LAK": -0.07, "HSE06": -0.02}, {"member": "cell 6, site 158, Zn 51 (4 O and 1 H)", "note": "Its form is of a sort that usually isn't the lowest at this charge.", "r²SCAN": -0.39, "LAK": -0.43, "HSE06": -0.46}, {"member": "cell 6, site 77, Zn 71 (3 O and 1 H)", "note": "Its form leaves a lasting rearrangement of the film. Its form is of a sort that usually isn't the lowest at this charge.", "r²SCAN": 0.43, "LAK": 0.42}, {"member": "cell 7, site 115, Zn 58 (3 O and 1 H)", "note": "Its form leaves a lasting rearrangement of the film. Its form is of a sort that usually isn't the lowest at this charge.", "r²SCAN": 0.02, "LAK": 0.0, "HSE06": -0.02}, {"member": "cell 7, site 121, Zn 54 (3 O and 1 H)", "note": "Its form leaves a lasting rearrangement of the film. Its form is of a sort that usually isn't the lowest at this charge.", "r²SCAN": 0.34, "LAK": 0.27, "HSE06": 0.33}, {"member": "cell 8, site 113, Zn 51 (4 O and 1 H)", "note": "Its form is of a sort that usually isn't the lowest at this charge.", "r²SCAN": -0.09, "LAK": -0.08, "HSE06": -0.1}, {"member": "cell 8, site 73, Zn 54 (5 O and 1 H)", "note": "Its form is shallow in r²SCAN, and may ionise in a larger cell. Its form is of a sort that usually isn't the lowest at this charge.", "r²SCAN": -0.24, "LAK": -0.24, "HSE06": -0.27}, {"member": "cell 8, site 97, Zn 49 (4 O and 1 H)", "note": "Its form leaves a lasting rearrangement of the film. Its form is of a sort that usually isn't the lowest at this charge.", "r²SCAN": 0.45, "LAK": 0.5}]}, {"quantity": "the Zn 2p shift of the most changed metal within 4 Å at charge +1, with the hole, in eV", "methods_and_checks": ["Plane-wave PAW DFT in VASP 6.6.1, with the potentials In_d, Ga_d_GW, Zn, O and H, at 450 eV, in a periodic amorphous cell of about 72 metal atoms, made self-consistent at the one k-point (¼, ¼, ¼). Each run begins with a rough one in PBEsol, which in a charged cell gives a BRMIX warning, as it starts from neutral atoms. Every run is a single point at a structure that r²SCAN relaxed in our DFT code, in a cell that a learned potential had quenched. A defect's structure is a minimum from a search about one site. It needn't be the lowest there, nor its charge the stable one. The cell has one defect for about 100 O, and a uniform background cancels any charge. Its O are matched to the perfect film's by the least movement, which also names any vacant site, and a distance from the defect is from the nearest of that site and its H. r²SCAN and LAK are meta-GGAs, and HSE06 is a screened hybrid. A shift is a core electron's binding energy, as XPS sees it, less its element's mean in the perfect cell. An initial-state shift has no hole, and is that of the depth of r²SCAN's 1s level, for the metals too. A shift with the hole comes from the cost in total energy of taking an electron from one atom's O 1s, In 3d, Ga 2p or Zn 2p shell and out of the cell, while the valence electrons relax, without spin, and the atoms and the other core electrons are held. That cost less the 1s level's depth is set against its mean over eight O, or two atoms of that metal, drawn at random from the perfect cell, and the difference is added to the initial-state shift. A defect's cell is aligned with the perfect one on the levels of the half of the atoms that lie furthest from the defect. The atoms described are any hydroxyl's O, the nearest metal to any H on metal and, where electrons are trapped, the nearby metal or pair of metals whose spheres gain most s electrons in r²SCAN. Beside an H, those must also match the metals that hold the electrons in our DFT code. If that leaves no O or no metal, the most changed one is added, which is that within 4 Å whose 1s level the defect moves most, up or down. In, Ga and Zn count as bonded to O within 2.65, 2.35 and 2.5 Å, and to H within 2.45, 2.2 and 2.25, and H to O within 1.3. An initial-state shift can have the wrong sign beside a defect: in our first 450 or so defects, r²SCAN's hole added 0.4 to 1.0 eV at a hydroxyl, and took 0.3 to 1.0 eV from a metal with trapped electrons, 0.2 ± 0.1 from a hydride's metal and 0.1 ± 0.2 from an O beside a vacancy. Beside a charged defect that was alone, with no free carriers, the shifts would be roughly 0.2 eV higher for each positive charge and lower for each negative one, which can be 100% of them, and that isn't added. The few drawn atoms leave the zero of the shifts with a hole unsure by about 0.04 eV, or 8% of a shift of 0.5 eV. In five defects' cells, a cutoff of 600 eV or four k-points moved r²SCAN's shifts by at most 0.01 eV, or 2% of their mean size. Between gases, such shifts were within about 5% of those of PySCF with all electrons, though each metal had only two or three gases. No larger cell was tried, and no second code has repeated a film. Against hydroxyls' measured O 1s shifts in eight crystalline hydroxides and oxyhydroxides, r²SCAN's were 14% (0.16 eV) off on average, mostly too small, which passes our bar of 25%. LAK's and HSE06's were 12% off. In amorphous InGaZnO₄, ZnGa₂O₄ and ZnAl₂O₄, seven separations of O 1s from a metal's line, less the same in that metal's own oxide, were 92% (0.23 eV) off in r²SCAN, which misses that bar, though the sources themselves scatter by 0.1 to 0.3 eV. The shifts of metal–metal bonds in GaSe and InSe had the right sign and were 33% too small, but are too few for a test. No shift at a vacancy or a hydride was checked."], "members": [{"member": "cell 1, site 108, Zn 70 (4 O)"}, {"note": "Its form leaves a lasting rearrangement of the film.", "r²SCAN": -0.06, "LAK": -0.04, "HSE06": -0.05}, {"note": "Its form leaves a lasting rearrangement of the film.", "r²SCAN": 0.29, "LAK": 0.4, "HSE06": 0.31}, {"member": "cell 2, site 166, Zn 51 (5 O)", "note": "Its form lies over another that a wider search found at its site.", "r²SCAN": 0.17, "LAK": 0.26, "HSE06": 0.17}, {"member": "cell 2, site 166, from a later search, Zn 68 (3 O)", "note": "Its form leaves a lasting rearrangement of the film.", "r²SCAN": 0.73, "LAK": 0.74, "HSE06": 0.77}, {"r²SCAN": 0.25, "LAK": 0.25, "HSE06": 0.25}, {"member": "cell 4, site 144, Zn 69 (4 O)", "r²SCAN": 0.12, "LAK": 0.09, "HSE06": 0.16}, {"member": "cell 4, site 160, Zn 51 (5 O)", "r²SCAN": 0.22, "LAK": 0.21, "HSE06": 0.25}, {"member": "cell 5, site 141, Zn 67 (4 O)", "note": "Its form relaxes to another structure in HSE06.", "r²SCAN": 0.38, "LAK": 0.36, "HSE06": 0.42}, {"note": "Its form relaxes to another structure in HSE06.", "HSE06": 0.6}, {"note": "Its form leaves a lasting rearrangement of the film."}, {"member": "cell 6, site 77, Zn 52 (4 O)", "r²SCAN": 0.73, "LAK": 0.76, "HSE06": 0.78}, {"r²SCAN": 0.27, "LAK": 0.3, "HSE06": 0.29}, {"member": "cell 8, site 113, Zn 51 (4 O)", "r²SCAN": 0.43, "LAK": 0.46, "HSE06": 0.45}]}, {"quantity": "the Zn 2p shift of a metal with a share of the trapped electrons at charge −1 (with two electrons trapped on metals), with the hole, in eV", "methods_and_checks": ["Plane-wave PAW DFT in VASP 6.6.1, with the potentials In_d, Ga_d_GW, Zn, O and H, at 450 eV, in a periodic amorphous cell of about 72 metal atoms, made self-consistent at the one k-point (¼, ¼, ¼). Each run begins with a rough one in PBEsol, which in a charged cell gives a BRMIX warning, as it starts from neutral atoms. Every run is a single point at a structure that r²SCAN relaxed in our DFT code, in a cell that a learned potential had quenched. A defect's structure is a minimum from a search about one site. It needn't be the lowest there, nor its charge the stable one. The cell has one defect for about 100 O, and a uniform background cancels any charge. Its O are matched to the perfect film's by the least movement, which also names any vacant site, and a distance from the defect is from the nearest of that site and its H. r²SCAN and LAK are meta-GGAs, and HSE06 is a screened hybrid. A shift is a core electron's binding energy, as XPS sees it, less its element's mean in the perfect cell. An initial-state shift has no hole, and is that of the depth of r²SCAN's 1s level, for the metals too. A shift with the hole comes from the cost in total energy of taking an electron from one atom's O 1s, In 3d, Ga 2p or Zn 2p shell and out of the cell, while the valence electrons relax, without spin, and the atoms and the other core electrons are held. That cost less the 1s level's depth is set against its mean over eight O, or two atoms of that metal, drawn at random from the perfect cell, and the difference is added to the initial-state shift. A defect's cell is aligned with the perfect one on the levels of the half of the atoms that lie furthest from the defect. The atoms described are any hydroxyl's O, the nearest metal to any H on metal and, where electrons are trapped, the nearby metal or pair of metals whose spheres gain most s electrons in r²SCAN. Beside an H, those must also match the metals that hold the electrons in our DFT code. If that leaves no O or no metal, the most changed one is added, which is that within 4 Å whose 1s level the defect moves most, up or down. In, Ga and Zn count as bonded to O within 2.65, 2.35 and 2.5 Å, and to H within 2.45, 2.2 and 2.25, and H to O within 1.3. An initial-state shift can have the wrong sign beside a defect: in our first 450 or so defects, r²SCAN's hole added 0.4 to 1.0 eV at a hydroxyl, and took 0.3 to 1.0 eV from a metal with trapped electrons, 0.2 ± 0.1 from a hydride's metal and 0.1 ± 0.2 from an O beside a vacancy. Beside a charged defect that was alone, with no free carriers, the shifts would be roughly 0.2 eV higher for each positive charge and lower for each negative one, which can be 100% of them, and that isn't added. The few drawn atoms leave the zero of the shifts with a hole unsure by about 0.04 eV, or 8% of a shift of 0.5 eV. In five defects' cells, a cutoff of 600 eV or four k-points moved r²SCAN's shifts by at most 0.01 eV, or 2% of their mean size. Between gases, such shifts were within about 5% of those of PySCF with all electrons, though each metal had only two or three gases. No larger cell was tried, and no second code has repeated a film. Against hydroxyls' measured O 1s shifts in eight crystalline hydroxides and oxyhydroxides, r²SCAN's were 14% (0.16 eV) off on average, mostly too small, which passes our bar of 25%. LAK's and HSE06's were 12% off. In amorphous InGaZnO₄, ZnGa₂O₄ and ZnAl₂O₄, seven separations of O 1s from a metal's line, less the same in that metal's own oxide, were 92% (0.23 eV) off in r²SCAN, which misses that bar, though the sources themselves scatter by 0.1 to 0.3 eV. The shifts of metal–metal bonds in GaSe and InSe had the right sign and were 33% too small, but are too few for a test. No shift at a vacancy or a hydride was checked."], "members": [{"member": "cell 1, site 95, Zn 59 (3 O)", "note": "Its form is shallow in r²SCAN, and may ionise in a larger cell. Its form leaves a lasting rearrangement of the film. Its form is of a sort that in HSE06 is almost never as stable as charge +1, except in Ga-rich films with no In.", "r²SCAN": 0.04, "LAK": -0.01, "HSE06": -0.01}, {"member": "cell 3, site 115, Zn 53 (3 O)", "note": "Its form is of a sort that in HSE06 is almost never as stable as charge +1, except in Ga-rich films with no In.", "r²SCAN": 0.31, "LAK": 0.26, "HSE06": 0.27}, {"member": "cell 5, site 96, from a search of the whole cell, Zn 70 (3 O)", "note": "Its form is shallow in r²SCAN, and may ionise in a larger cell. Its form leaves a lasting rearrangement of the film. Its form is of a sort that in HSE06 is almost never as stable as charge +1, except in Ga-rich films with no In.", "r²SCAN": -0.16, "LAK": -0.28, "HSE06": -0.24}, {"member": "cell 7, site 121, Zn 52 (3 O)", "note": "Its form is shallow in r²SCAN, and may ionise in a larger cell. Its form leaves a lasting rearrangement of the film. Its form is of a sort that in HSE06 is almost never as stable as charge +1, except in Ga-rich films with no In. Its form relaxes to another structure in HSE06.", "r²SCAN": -0.06, "LAK": -0.12, "HSE06": -0.11}, {"note": "Its form is shallow in r²SCAN, and may ionise in a larger cell. Its form is of a sort that in HSE06 is almost never as stable as charge +1, except in Ga-rich films with no In.", "r²SCAN": -0.09, "LAK": -0.17, "HSE06": -0.15}, {"member": "cell 8, site 73, Zn 64 (3 O)", "note": "Its form is shallow in r²SCAN, and may ionise in a larger cell. Its form lies over another that a wider search found at its site. Its form is of a sort that in HSE06 is almost never as stable as charge +1, except in Ga-rich films with no In.", "r²SCAN": -0.43, "LAK": -0.59}]}]}